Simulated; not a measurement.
{"material": "Ru in Al at 750 K", "family": "solutes at the grain boundaries of a chip's metals", "design": {"metal": "Al", "solute": "Ru", "kelvin": 750}, "subject": "A solute's segregation to high-angle grain boundaries of a metal", "method": "The DFT code: r²SCAN with PAW at 420 eV and Gaussian smearing of 0.2 eV, extrapolated to none, with spin where the host is Ni, and a starting spin on solutes that may keep one. One solute lies in a cube of 108 atoms, or at one of three high-angle boundaries in a periodic bicrystal of 88 to 100. The learned potential PET-OMat (or PET-MAD, for O and F in Ni) picks up to four sites at each, and DFT relaxes them. The boundaries' widths, the harmonic vibrations and the thermal expansion come from such a potential. White and Coghlan's isotherm combines the sites. Each energy is corrected, from DFT's stress, for the strain that the cell would release if the grain could swell or the boundary widen. The boundary's stiffness is the potential's.", "check_against_measurements": {"summary": "Fourteen pairs, eleven in Cu or Ni and one each in Al, Pt and Nb, were compared with tracer diffusion, Auger spectra, microanalysis and boundary energies (among them Divinski and co-workers' on Ag, Bi, Ge and Ni in Cu), whose methods can differ by 0.3 eV, and by 0.9 for Fe in Cu. The change between two solutes, which was tested only in Cu and Ni, was 0.28 eV off, against 0.46 for predicting no change (in Cu alone, 0.27 against 0.34), with 17 of 18 large changes in the right direction, and our values were on average 0.2 eV too strong, and up to 0.5, or 0.7 for Co in Nb, a metal that isn't offered because one of our boundaries in it is unsound. The measured values were about 0.6 of ours, so the error grows with the strength, and none stronger than −1.1 eV was checked outside Fe. In Fe, which isn't offered, ten pairs did worse than predicting no change (0.55 against 0.35). Six more pairs, whose measurements are probably only bounds, came out 0.2 to 0.7 eV stronger than those, and nothing checks a solute in Ag, the deepest site or the added volume. The clean boundaries' energies, which the reports print, failed a check against hot metals (0.92 J/m² in Cu, against 0.63).", "properties": {"free energy of segregation to the boundaries": {"bar": "missed, with an error in a change of 0.28 eV on the fourteen pairs that we picked after seeing the measurements and before calculating, which is just at the bar and beats the 0.46 of predicting no change, and of 0.47 eV, with 12 of 18 large changes in the right direction, under the rules as first written, where predicting no change gives 0.39", "least_change_taken_as_resolved": "0.55 eV"}}, "failed": {"a clean boundary's energy": "an error in a change of 0.60 in the logarithm, against a bar of 0.30 and 0.50 for predicting no change"}}, "limits": "Three ordered boundaries stand for a polycrystal's. The sites fill independently, so solutes neither attract nor repel one another, beyond their own images 7 to 10 Å away. Whether the solute would dissolve or precipitate isn't tested. A site is set aside if the boundary rebuilds around it and stays so without the solute. In the small cell one grain can slide about 1 Å towards a solute. Such sites are kept, and their number is rough. A solute with no preference comes out near −0.05 eV, since the sites that are counted can make several monolayers. A solute with spin starts from one state in each cell, and no lower one is sought. In test cells of non-magnetic metals, of which only Cu's had a grain boundary, other starts lowered none by more than 0.13 eV, except Co in Au (0.7 eV).", "values": [{"property": "volume that one dissolved atom adds", "value": -7.594, "unit": "Å³"}, {"property": "free energy of segregation to the boundaries", "value": -0.524, "unit": "eV"}, {"property": "segregation energy at the deepest site that was calculated", "value": -0.571, "unit": "eV"}], "free_energy_of_segregation_eV_by_kelvin": {"400": -0.471, "500": -0.48, "600": -0.496, "700": -0.514, "800": -0.535, "900": -0.558}, "report": "Al is fcc here, with a = 3.993 Å and a bulk modulus of 92 GPa.\nIn the grain, Ru (in place of one Al, 12 neighbours at 2.75 Å and the next at 4.02) changes the volume by -7.59 Å³, or -48% of one Al atom's. The learned potential PET-OMat relaxed that cell, and r²SCAN relaxed it further.\nThe energy to move one Ru from the grain to each site, without vibrations, so that a negative one attracts it. The learned potential PET-OMat picked and first relaxed these sites, and r²SCAN in the DFT code relaxed them further wherever its forces asked for that. A site's number names a place in that clean boundary, and is the same for every solute in this metal. Its count can take in other sites that are nearly alike.\n  Σ5(210) tilt, clean 0.66 J/m² at 0 K:\n    -0.57 eV, counted as 5.6 sites/nm² (interstitial, 10 neighbours at 2.46–2.96 Å and the next at 3.50)\n    -0.57 eV, counted as 5.6 sites/nm² (interstitial, 11 neighbours at 2.47–3.29 Å and the next at 4.11), with an unstable mode in the potential\n    -0.29 eV, counted as 5.6 sites/nm² (in place of one Al, 0.5 Å from site 1, with like sites only 2.54 Å apart, 9 neighbours at 2.49–2.61 Å and the next at 3.63)\n  Σ9(221) tilt, clean 0.61 J/m² at 0 K:\n    -0.23 eV, counted as 8.4 sites/nm² (in place of one Al, with the grains slid, 10 neighbours at 2.52–2.74 Å and the next at 3.92)\n    -0.15 eV, counted as 4.2 sites/nm² (in place of one Al, with the grains slid, 11 neighbours at 2.59–2.76 Å and the next at 3.94)\n    +0.12 eV, counted as 7.0 sites/nm² (interstitial, with like sites only 2.82 Å apart, 10 neighbours at 2.43–2.82 Å and the next at 3.96)\n  Σ5(100) twist, clean 0.49 J/m² at 0 K:\n    -0.21 eV, counted as 20.1 sites/nm² (in place of one Al, 0.5 Å from site 1, with like sites only 2.62 Å apart, 9 neighbours at 2.52–2.63 Å and the next at 3.61)\n    -0.21 eV, counted as 20.1 sites/nm² (in place of one Al, 0.1 Å from site 3, with like sites only 2.79 Å apart, 12 neighbours at 2.65–2.86 Å and the next at 4.03)\n    +0.16 eV, counted as 10.0 sites/nm² (interstitial, with like sites only 2.71 Å apart, 10 neighbours at 2.42–2.97 Å and the next at 4.14)\nTo the three boundaries together, at 750 K and a quarter of a monolayer, the free energy of segregation is -0.52 eV. It would be -0.39 without the vibrations and thermal expansion, which are the learned potential's, on the structures that it relaxed.", "cells": [{"cell": "clean grain", "dft_version": "0.2.0", "k_mesh": [8, 8, 8], "energy_eV": -58364.29508489518, "stress_GPa": [[-0.036, 0.0, -0.0], [0.0, -0.036, 0.0], [-0.0, 0.0, -0.036]], "total_site_moment_bohr_magnetons": 0.0, "start_made_by": "the ideal lattice", "start_angstrom": {"symbols": ["Al", "Al", "Al", "Al", "Al", "Al", "Al", "Al", "Al", "Al", "Al", "Al", "Al", "Al", "Al", "Al", "Al", "Al", "Al", "Al", "Al", "Al", "Al", "Al", "Al", "Al", "Al", "Al", "Al", "Al", "Al", "Al", "Al", "Al", "Al", "Al", "Al", "Al", "Al", "Al", "Al", "Al", "Al", "Al", "Al", "Al", "Al", "Al", "Al", "Al", "Al", "Al", "Al", "Al", "Al", "Al", "Al", "Al", "Al", "Al", "Al", "Al", "Al", "Al", "Al", "Al", "Al", "Al", "Al", "Al", "Al", "Al", "Al", "Al", "Al", "Al", "Al", "Al", "Al", "Al", "Al", "Al", "Al", "Al", "Al", "Al", "Al", "Al", "Al", "Al", "Al", "Al", "Al", "Al", "Al", "Al", "Al", "Al", "Al", "Al", "Al", "Al", "Al", "Al", "Al", "Al", "Al", "Al"], "cell": [[11.9796, 0.0, 0.0], [0.0, 11.9796, 0.0], [0.0, 0.0, 11.9796]], "positions": [[0.0, 0.0, 0.0], [0.0, 1.9966, 1.9966], [1.9966, 0.0, 1.9966], [1.9966, 1.9966, 0.0], [0.0, 0.0, 3.9932], [0.0, 1.9966, 5.9898], [1.9966, 0.0, 5.9898], [1.9966, 1.9966, 3.9932], [0.0, 0.0, 7.9864], [0.0, 1.9966, 9.983], [1.9966, 0.0, 9.983], [1.9966, 1.9966, 7.9864], [0.0, 3.9932, 0.0], [0.0, 5.9898, 1.9966], [1.9966, 3.9932, 1.9966], [1.9966, 5.9898, 0.0], [0.0, 3.9932, 3.9932], [0.0, 5.9898, 5.9898], [1.9966, 3.9932, 5.9898], [1.9966, 5.9898, 3.9932], [0.0, 3.9932, 7.9864], [0.0, 5.9898, 9.983], [1.9966, 3.9932, 9.983], [1.9966, 5.9898, 7.9864], [0.0, 7.9864, 0.0], [0.0, 9.983, 1.9966], [1.9966, 7.9864, 1.9966], [1.9966, 9.983, 0.0], [0.0, 7.9864, 3.9932], [0.0, 9.983, 5.9898], [1.9966, 7.9864, 5.9898], [1.9966, 9.983, 3.9932], [0.0, 7.9864, 7.9864], [0.0, 9.983, 9.983], [1.9966, 7.9864, 9.983], [1.9966, 9.983, 7.9864], [3.9932, 0.0, 0.0], [3.9932, 1.9966, 1.9966], [5.9898, 0.0, 1.9966], [5.9898, 1.9966, 0.0], [3.9932, 0.0, 3.9932], [3.9932, 1.9966, 5.9898], [5.9898, 0.0, 5.9898], [5.9898, 1.9966, 3.9932], [3.9932, 0.0, 7.9864], [3.9932, 1.9966, 9.983], [5.9898, 0.0, 9.983], [5.9898, 1.9966, 7.9864], [3.9932, 3.9932, 0.0], [3.9932, 5.9898, 1.9966], [5.9898, 3.9932, 1.9966], [5.9898, 5.9898, 0.0], [3.9932, 3.9932, 3.9932], [3.9932, 5.9898, 5.9898], [5.9898, 3.9932, 5.9898], [5.9898, 5.9898, 3.9932], [3.9932, 3.9932, 7.9864], [3.9932, 5.9898, 9.983], [5.9898, 3.9932, 9.983], [5.9898, 5.9898, 7.9864], [3.9932, 7.9864, 0.0], [3.9932, 9.983, 1.9966], [5.9898, 7.9864, 1.9966], [5.9898, 9.983, 0.0], [3.9932, 7.9864, 3.9932], [3.9932, 9.983, 5.9898], [5.9898, 7.9864, 5.9898], [5.9898, 9.983, 3.9932], [3.9932, 7.9864, 7.9864], [3.9932, 9.983, 9.983], [5.9898, 7.9864, 9.983], [5.9898, 9.983, 7.9864], [7.9864, 0.0, 0.0], [7.9864, 1.9966, 1.9966], [9.983, 0.0, 1.9966], [9.983, 1.9966, 0.0], [7.9864, 0.0, 3.9932], [7.9864, 1.9966, 5.9898], [9.983, 0.0, 5.9898], [9.983, 1.9966, 3.9932], [7.9864, 0.0, 7.9864], [7.9864, 1.9966, 9.983], [9.983, 0.0, 9.983], [9.983, 1.9966, 7.9864], [7.9864, 3.9932, 0.0], [7.9864, 5.9898, 1.9966], [9.983, 3.9932, 1.9966], [9.983, 5.9898, 0.0], [7.9864, 3.9932, 3.9932], [7.9864, 5.9898, 5.9898], [9.983, 3.9932, 5.9898], [9.983, 5.9898, 3.9932], [7.9864, 3.9932, 7.9864], [7.9864, 5.9898, 9.983], [9.983, 3.9932, 9.983], [9.983, 5.9898, 7.9864], [7.9864, 7.9864, 0.0], [7.9864, 9.983, 1.9966], [9.983, 7.9864, 1.9966], [9.983, 9.983, 0.0], [7.9864, 7.9864, 3.9932], [7.9864, 9.983, 5.9898], [9.983, 7.9864, 5.9898], [9.983, 9.983, 3.9932], [7.9864, 7.9864, 7.9864], [7.9864, 9.983, 9.983], [9.983, 7.9864, 9.983], [9.983, 9.983, 7.9864]]}, "relaxed_by_dft_angstrom": {"symbols": ["Al", "Al", "Al", "Al", "Al", "Al", "Al", "Al", "Al", "Al", "Al", "Al", "Al", "Al", "Al", "Al", "Al", "Al", "Al", "Al", "Al", "Al", "Al", "Al", "Al", "Al", "Al", "Al", "Al", "Al", "Al", "Al", "Al", "Al", "Al", "Al", "Al", "Al", "Al", "Al", "Al", "Al", "Al", "Al", "Al", "Al", "Al", "Al", "Al", "Al", "Al", "Al", "Al", "Al", "Al", "Al", "Al", "Al", "Al", "Al", "Al", "Al", "Al", "Al", "Al", "Al", "Al", "Al", "Al", "Al", "Al", "Al", "Al", "Al", "Al", "Al", "Al", "Al", "Al", "Al", "Al", "Al", "Al", "Al", "Al", "Al", "Al", "Al", "Al", "Al", "Al", "Al", "Al", "Al", "Al", "Al", "Al", "Al", "Al", "Al", "Al", "Al", "Al", "Al", "Al", "Al", "Al", "Al"], "cell": [[11.9796, 0.0, 0.0], [0.0, 11.9796, 0.0], [0.0, 0.0, 11.9796]], "positions": [[0.0, 0.0, -0.0], [0.0, 1.9966, 1.9966], [1.9966, 0.0, 1.9966], [1.9966, 1.9966, -0.0], [0.0, 0.0, 3.9932], [0.0, 1.9966, 5.9898], [1.9966, 0.0, 5.9898], [1.9966, 1.9966, 3.9932], [0.0, 0.0, 7.9864], [0.0, 1.9966, 9.983], [1.9966, 0.0, 9.983], [1.9966, 1.9966, 7.9864], [0.0, 3.9932, -0.0], [0.0, 5.9898, 1.9966], [1.9966, 3.9932, 1.9966], [1.9966, 5.9898, -0.0], [0.0, 3.9932, 3.9932], [0.0, 5.9898, 5.9898], [1.9966, 3.9932, 5.9898], [1.9966, 5.9898, 3.9932], [0.0, 3.9932, 7.9864], [0.0, 5.9898, 9.983], [1.9966, 3.9932, 9.983], [1.9966, 5.9898, 7.9864], [0.0, 7.9864, -0.0], [0.0, 9.983, 1.9966], [1.9966, 7.9864, 1.9966], [1.9966, 9.983, -0.0], [0.0, 7.9864, 3.9932], [0.0, 9.983, 5.9898], [1.9966, 7.9864, 5.9898], [1.9966, 9.983, 3.9932], [0.0, 7.9864, 7.9864], [0.0, 9.983, 9.983], [1.9966, 7.9864, 9.983], [1.9966, 9.983, 7.9864], [3.9932, 0.0, -0.0], [3.9932, 1.9966, 1.9966], [5.9898, 0.0, 1.9966], [5.9898, 1.9966, -0.0], [3.9932, 0.0, 3.9932], [3.9932, 1.9966, 5.9898], [5.9898, 0.0, 5.9898], [5.9898, 1.9966, 3.9932], [3.9932, 0.0, 7.9864], [3.9932, 1.9966, 9.983], [5.9898, 0.0, 9.983], [5.9898, 1.9966, 7.9864], [3.9932, 3.9932, -0.0], [3.9932, 5.9898, 1.9966], [5.9898, 3.9932, 1.9966], [5.9898, 5.9898, -0.0], [3.9932, 3.9932, 3.9932], [3.9932, 5.9898, 5.9898], [5.9898, 3.9932, 5.9898], [5.9898, 5.9898, 3.9932], [3.9932, 3.9932, 7.9864], [3.9932, 5.9898, 9.983], [5.9898, 3.9932, 9.983], [5.9898, 5.9898, 7.9864], [3.9932, 7.9864, -0.0], [3.9932, 9.983, 1.9966], [5.9898, 7.9864, 1.9966], [5.9898, 9.983, -0.0], [3.9932, 7.9864, 3.9932], [3.9932, 9.983, 5.9898], [5.9898, 7.9864, 5.9898], [5.9898, 9.983, 3.9932], [3.9932, 7.9864, 7.9864], [3.9932, 9.983, 9.983], [5.9898, 7.9864, 9.983], [5.9898, 9.983, 7.9864], [7.9864, 0.0, -0.0], [7.9864, 1.9966, 1.9966], [9.983, 0.0, 1.9966], [9.983, 1.9966, -0.0], [7.9864, 0.0, 3.9932], [7.9864, 1.9966, 5.9898], [9.983, 0.0, 5.9898], [9.983, 1.9966, 3.9932], [7.9864, 0.0, 7.9864], [7.9864, 1.9966, 9.983], [9.983, 0.0, 9.983], [9.983, 1.9966, 7.9864], [7.9864, 3.9932, -0.0], [7.9864, 5.9898, 1.9966], [9.983, 3.9932, 1.9966], [9.983, 5.9898, -0.0], [7.9864, 3.9932, 3.9932], [7.9864, 5.9898, 5.9898], [9.983, 3.9932, 5.9898], [9.983, 5.9898, 3.9932], [7.9864, 3.9932, 7.9864], [7.9864, 5.9898, 9.983], [9.983, 3.9932, 9.983], [9.983, 5.9898, 7.9864], [7.9864, 7.9864, -0.0], [7.9864, 9.983, 1.9966], [9.983, 7.9864, 1.9966], [9.983, 9.983, -0.0], [7.9864, 7.9864, 3.9932], [7.9864, 9.983, 5.9898], [9.983, 7.9864, 5.9898], [9.983, 9.983, 3.9932], [7.9864, 7.9864, 7.9864], [7.9864, 9.983, 9.983], [9.983, 7.9864, 9.983], [9.983, 9.983, 7.9864]]}}, {"cell": "grain with one Ru", "site": "in place of one Al, 12 neighbours at 2.75 Å and the next at 4.02", "energy_from_the_grain_eV": 0.0, "k_mesh": [8, 8, 8], "energy_eV": -63716.359065940975, "stress_GPa": [[0.3695, 0.0, -0.0], [0.0, 0.3695, -0.0], [-0.0, -0.0, 0.3695]], "total_site_moment_bohr_magnetons": 0.0, "start_made_by": "relaxation in the learned potential PET-OMat", "start_angstrom": {"symbols": ["Ru", "Al", "Al", "Al", "Al", "Al", "Al", "Al", "Al", "Al", "Al", "Al", "Al", "Al", "Al", "Al", "Al", "Al", "Al", "Al", "Al", "Al", "Al", "Al", "Al", "Al", "Al", "Al", "Al", "Al", "Al", "Al", "Al", "Al", "Al", "Al", "Al", "Al", "Al", "Al", "Al", "Al", "Al", "Al", "Al", "Al", "Al", "Al", "Al", "Al", "Al", "Al", "Al", "Al", "Al", "Al", "Al", "Al", "Al", "Al", "Al", "Al", "Al", "Al", "Al", "Al", "Al", "Al", "Al", "Al", "Al", "Al", "Al", "Al", "Al", "Al", "Al", "Al", "Al", "Al", "Al", "Al", "Al", "Al", "Al", "Al", "Al", "Al", "Al", "Al", "Al", "Al", "Al", "Al", "Al", "Al", "Al", "Al", "Al", "Al", "Al", "Al", "Al", "Al", "Al", "Al", "Al", "Al"], "cell": [[11.9796, 0.0, 0.0], [0.0, 11.9796, 0.0], [0.0, 0.0, 11.9796]], "positions": [[0.001141, 0.002503, 0.005775], [0.001141, 1.949619, 1.952891], [1.948257, 0.002503, 1.952891], [1.948257, 1.949619, 0.005775], [0.001141, 0.002503, 4.035027], [0.001141, 2.010645, 5.995575], [2.009283, 0.002503, 5.995575], [1.977505, 1.978867, 3.974709], [0.001141, 0.002503, 7.956123], [0.001141, 1.949619, 10.03826], [1.948257, 0.002503, 10.03826], [1.977505, 1.978867, 8.016441], [0.001141, 4.031755, 0.005775], [0.001141, 5.992303, 2.013917], [1.977505, 3.971437, 1.982139], [2.009283, 5.992303, 0.005775], [0.001141, 3.993086, 3.996358], [0.001141, 5.992303, 5.995575], [2.002491, 3.992994, 5.995575], [2.002491, 5.992303, 3.996266], [0.001141, 3.993086, 7.994793], [0.001141, 5.992303, 9.977233], [1.977505, 3.971437, 10.009011], [2.002491, 5.992303, 7.994884], [0.001141, 7.952851, 0.005775], [0.001141, 10.034987, 1.952891], [1.977505, 8.013169, 1.982139], [1.948257, 10.034987, 0.005775], [0.001141, 7.991521, 3.996358], [0.001141, 9.973961, 5.995575], [2.002491, 7.991612, 5.995575], [1.977505, 10.005739, 3.974709], [0.001141, 7.991521, 7.994793], [0.001141, 10.034987, 10.03826], [1.977505, 8.013169, 10.009011], [1.977505, 10.005739, 8.016441], [4.030394, 0.002503, 0.005775], [3.970075, 1.978867, 1.982139], [5.990941, 0.002503, 2.013917], [5.990941, 2.010645, 0.005775], [3.991724, 0.002503, 3.996358], [3.991632, 2.003853, 5.995575], [5.990941, 0.002503, 5.995575], [5.990941, 2.003853, 3.996266], [3.991724, 0.002503, 7.994793], [3.970075, 1.978867, 10.009011], [5.990941, 0.002503, 9.977233], [5.990941, 2.003853, 7.994884], [3.991724, 3.993086, 0.005775], [3.991632, 5.992303, 2.007125], [5.990941, 3.992994, 2.007125], [5.990941, 5.992303, 0.005775], [3.979882, 3.981243, 3.984515], [3.999005, 5.992303, 5.995575], [5.990941, 4.000367, 5.995575], [5.990941, 5.992303, 4.003639], [3.979882, 3.981243, 8.006635], [3.991632, 5.992303, 9.984025], [5.990941, 3.992994, 9.984025], [5.990941, 5.992303, 7.987511], [3.991724, 7.991521, 0.005775], [3.970075, 10.005739, 1.982139], [5.990941, 7.991612, 2.007125], [5.990941, 9.973961, 0.005775], [3.979882, 8.003363, 3.984515], [3.991632, 9.980753, 5.995575], [5.990941, 7.984239, 5.995575], [5.990941, 9.980753, 3.996266], [3.979882, 8.003363, 8.006635], [3.970075, 10.005739, 10.009011], [5.990941, 7.991612, 9.984025], [5.990941, 9.980753, 7.994884], [7.951489, 0.002503, 0.005775], [8.011808, 1.978867, 1.982139], [10.033626, 0.002503, 1.952891], [10.033626, 1.949619, 0.005775], [7.990159, 0.002503, 3.996358], [7.990251, 2.003853, 5.995575], [9.972599, 0.002503, 5.995575], [10.004377, 1.978867, 3.974709], [7.990159, 0.002503, 7.994793], [8.011808, 1.978867, 10.009011], [10.033626, 0.002503, 10.03826], [10.004377, 1.978867, 8.016441], [7.990159, 3.993086, 0.005775], [7.990251, 5.992303, 2.007125], [10.004377, 3.971437, 1.982139], [9.972599, 5.992303, 0.005775], [8.002001, 3.981243, 3.984515], [7.982878, 5.992303, 5.995575], [9.979392, 3.992994, 5.995575], [9.979392, 5.992303, 3.996266], [8.002001, 3.981243, 8.006635], [7.990251, 5.992303, 9.984025], [10.004377, 3.971437, 10.009011], [9.979392, 5.992303, 7.994884], [7.990159, 7.991521, 0.005775], [8.011808, 10.005739, 1.982139], [10.004377, 8.013169, 1.982139], [10.033626, 10.034987, 0.005775], [8.002001, 8.003363, 3.984515], [7.990251, 9.980753, 5.995575], [9.979392, 7.991612, 5.995575], [10.004377, 10.005739, 3.974709], [8.002001, 8.003363, 8.006635], [8.011808, 10.005739, 10.009011], [10.004377, 8.013169, 10.009011], [10.004377, 10.005739, 8.016441]]}, "relaxed_by_dft_angstrom": {"symbols": ["Ru", "Al", "Al", "Al", "Al", "Al", "Al", "Al", "Al", "Al", "Al", "Al", "Al", "Al", "Al", "Al", "Al", "Al", "Al", "Al", "Al", "Al", "Al", "Al", "Al", "Al", "Al", "Al", "Al", "Al", "Al", "Al", "Al", "Al", "Al", "Al", "Al", "Al", "Al", "Al", "Al", "Al", "Al", "Al", "Al", "Al", "Al", "Al", "Al", "Al", "Al", "Al", "Al", "Al", "Al", "Al", "Al", "Al", "Al", "Al", "Al", "Al", "Al", "Al", "Al", "Al", "Al", "Al", "Al", "Al", "Al", "Al", "Al", "Al", "Al", "Al", "Al", "Al", "Al", "Al", "Al", "Al", "Al", "Al", "Al", "Al", "Al", "Al", "Al", "Al", "Al", "Al", "Al", "Al", "Al", "Al", "Al", "Al", "Al", "Al", "Al", "Al", "Al", "Al", "Al", "Al", "Al", "Al"], "cell": [[11.9796, 0.0, 0.0], [0.0, 11.9796, 0.0], [0.0, 0.0, 11.9796]], "positions": [[0.001141, 0.002503, 0.005775], [0.001141, 1.947091, 1.950363], [1.945729, 0.002503, 1.950363], [1.945729, 1.947091, 0.005775], [0.001141, 0.002503, 4.023524], [0.001141, 2.001365, 5.995575], [2.000003, 0.002503, 5.995575], [1.982279, 1.983641, 3.978019], [0.001141, 0.002503, 7.967626], [0.001141, 1.947091, 10.040788], [1.945729, 0.002503, 10.040788], [1.982279, 1.983641, 8.013131], [0.001141, 4.020252, 0.005775], [0.001141, 5.992303, 2.004637], [1.982279, 3.974747, 1.986913], [2.000003, 5.992303, 0.005775], [0.001141, 3.995249, 3.998521], [0.001141, 5.992303, 5.995575], [2.003983, 3.995368, 5.995575], [2.003983, 5.992303, 3.99864], [0.001141, 3.995249, 7.992629], [0.001141, 5.992303, 9.986513], [1.982279, 3.974747, 10.004237], [2.003983, 5.992303, 7.99251], [0.001141, 7.964354, 0.005775], [0.001141, 10.037516, 1.950363], [1.982279, 8.009859, 1.986913], [1.945729, 10.037516, 0.005775], [0.001141, 7.989357, 3.998521], [0.001141, 9.983241, 5.995575], [2.003983, 7.989238, 5.995575], [1.982279, 10.000965, 3.978019], [0.001141, 7.989357, 7.992629], [0.001141, 10.037516, 10.040788], [1.982279, 8.009859, 10.004237], [1.982279, 10.000965, 8.013131], [4.018891, 0.002503, 0.005775], [3.973385, 1.983641, 1.986913], [5.990941, 0.002503, 2.004637], [5.990941, 2.001365, 0.005775], [3.993887, 0.002503, 3.998521], [3.994007, 2.005345, 5.995575], [5.990941, 0.002503, 5.995575], [5.990941, 2.005345, 3.99864], [3.993887, 0.002503, 7.992629], [3.973385, 1.983641, 10.004237], [5.990941, 0.002503, 9.986513], [5.990941, 2.005345, 7.99251], [3.993887, 3.995249, 0.005775], [3.994007, 5.992303, 2.008617], [5.990941, 3.995368, 2.008617], [5.990941, 5.992303, 0.005775], [3.986522, 3.987884, 3.991156], [4.0007, 5.992303, 5.995575], [5.990941, 4.002062, 5.995575], [5.990941, 5.992303, 4.005334], [3.986522, 3.987884, 7.999994], [3.994007, 5.992303, 9.982533], [5.990941, 3.995368, 9.982533], [5.990941, 5.992303, 7.985817], [3.993887, 7.989357, 0.005775], [3.973385, 10.000965, 1.986913], [5.990941, 7.989238, 2.008617], [5.990941, 9.983241, 0.005775], [3.986522, 7.996722, 3.991156], [3.994007, 9.979261, 5.995575], [5.990941, 7.982544, 5.995575], [5.990941, 9.979261, 3.99864], [3.986522, 7.996722, 7.999994], [3.973385, 10.000965, 10.004237], [5.990941, 7.989238, 9.982533], [5.990941, 9.979261, 7.99251], [7.962992, 0.002503, 0.005775], [8.008498, 1.983641, 1.986913], [10.036154, 0.002503, 1.950363], [10.036154, 1.947091, 0.005775], [7.987995, 0.002503, 3.998521], [7.987876, 2.005345, 5.995575], [9.981879, 0.002503, 5.995575], [9.999603, 1.983641, 3.978019], [7.987995, 0.002503, 7.992629], [8.008498, 1.983641, 10.004237], [10.036154, 0.002503, 10.040788], [9.999603, 1.983641, 8.013131], [7.987995, 3.995249, 0.005775], [7.987876, 5.992303, 2.008617], [9.999603, 3.974747, 1.986913], [9.981879, 5.992303, 0.005775], [7.99536, 3.987884, 3.991156], [7.981183, 5.992303, 5.995575], [9.977899, 3.995368, 5.995575], [9.977899, 5.992303, 3.99864], [7.99536, 3.987884, 7.999994], [7.987876, 5.992303, 9.982533], [9.999603, 3.974747, 10.004237], [9.977899, 5.992303, 7.99251], [7.987995, 7.989357, 0.005775], [8.008498, 10.000965, 1.986913], [9.999603, 8.009859, 1.986913], [10.036154, 10.037516, 0.005775], [7.99536, 7.996722, 3.991156], [7.987876, 9.979261, 5.995575], [9.977899, 7.989238, 5.995575], [9.999603, 10.000965, 3.978019], [7.99536, 7.996722, 7.999994], [8.008498, 10.000965, 10.004237], [9.999603, 8.009859, 10.004237], [9.999603, 10.000965, 8.013131]]}}, {"cell": "clean Σ5(210) tilt boundary", "dft_version": "0.2.0", "k_mesh": [6, 6, 3], "energy_eV": -47550.19484533505, "stress_GPa": [[1.1474, -0.0081, -0.0305], [-0.0081, 1.0438, -0.0202], [-0.0305, -0.0202, -0.1638]], "total_site_moment_bohr_magnetons": 0.0, "start_made_by": "relaxation in the learned potential PET-OMat", "start_angstrom": {"symbols": ["Al", "Al", "Al", "Al", "Al", "Al", "Al", "Al", "Al", "Al", "Al", "Al", "Al", "Al", "Al", "Al", "Al", "Al", "Al", "Al", "Al", "Al", "Al", "Al", "Al", "Al", "Al", "Al", "Al", "Al", "Al", "Al", "Al", "Al", "Al", "Al", "Al", "Al", "Al", "Al", "Al", "Al", "Al", "Al", "Al", "Al", "Al", "Al", "Al", "Al", "Al", "Al", "Al", "Al", "Al", "Al", "Al", "Al", "Al", "Al", "Al", "Al", "Al", "Al", "Al", "Al", "Al", "Al", "Al", "Al", "Al", "Al", "Al", "Al", "Al", "Al", "Al", "Al", "Al", "Al", "Al", "Al", "Al", "Al", "Al", "Al", "Al", "Al"], "cell": [[7.9864, 0.0, 0.0], [0.0, 8.929067, 0.0], [1.963323, -0.967316, 20.647925]], "positions": [[3.969121, 7.983656, 16.327994], [3.970422, 5.319845, 17.03033], [1.972177, 7.093885, 17.963649], [1.97211, 4.444408, 18.904418], [3.968736, 6.201106, 19.753597], [9.958331, -0.945847, 20.659217], [2.005004, 1.803582, 0.916911], [4.00163, 3.560279, 1.76609], [4.001562, 0.910802, 2.706859], [2.003317, 2.684842, 3.640178], [2.004619, 0.021032, 4.342514], [1.979569, 6.159783, 15.052795], [3.98274, 8.010216, 13.777139], [1.985715, 0.882248, 13.066823], [1.986866, 7.1207, 12.142896], [3.984285, 0.014464, 11.191094], [7.97837, 6.23461, 10.335254], [1.989455, 7.990224, 9.479414], [3.986874, 0.883988, 8.527612], [3.988024, 7.122439, 7.603685], [1.990999, -0.005528, 6.893369], [3.99417, 1.844905, 5.617713], [5.965721, 3.519122, 16.327994], [5.967022, 0.855312, 17.03033], [3.968777, 2.629352, 17.963649], [3.96871, -0.020125, 18.904418], [5.965336, 1.736572, 19.753597], [3.968531, 3.518686, 20.659217], [4.001604, 6.268115, 0.916911], [5.99823, 8.024813, 1.76609], [5.998162, 5.375336, 2.706859], [3.999917, 7.149376, 3.640178], [4.001219, 4.485565, 4.342514], [3.976169, 1.695249, 15.052795], [5.97934, 3.545683, 13.777139], [3.982315, 5.346782, 13.066823], [3.983466, 2.656167, 12.142896], [5.980885, 4.478997, 11.191094], [1.98857, 1.770077, 10.335254], [3.986055, 3.52569, 9.479414], [5.983474, 5.348521, 8.527612], [5.984624, 2.657906, 7.603685], [3.987599, 4.459005, 6.893369], [5.99077, 6.309438, 5.617713], [7.962321, 7.983656, 16.327994], [7.963622, 5.319845, 17.03033], [5.965377, 7.093885, 17.963649], [5.96531, 4.444408, 18.904418], [7.961936, 6.201106, 19.753597], [5.965131, -0.945847, 20.659217], [5.998204, 1.803582, 0.916911], [7.99483, 3.560279, 1.76609], [7.994762, 0.910802, 2.706859], [5.996517, 2.684842, 3.640178], [5.997819, 0.021032, 4.342514], [5.972769, 6.159783, 15.052795], [7.97594, 8.010216, 13.777139], [5.978915, 0.882248, 13.066823], [5.980066, 7.1207, 12.142896], [7.977485, 0.014464, 11.191094], [3.98517, 6.23461, 10.335254], [5.982655, 7.990224, 9.479414], [7.980074, 0.883988, 8.527612], [7.981224, 7.122439, 7.603685], [5.984199, -0.005528, 6.893369], [7.98737, 1.844905, 5.617713], [1.972521, 3.519122, 16.327994], [1.973822, 0.855312, 17.03033], [7.961977, 2.629352, 17.963649], [7.96191, -0.020125, 18.904418], [1.972136, 1.736572, 19.753597], [7.961731, 3.518686, 20.659217], [7.994804, 6.268115, 0.916911], [2.00503, 8.024813, 1.76609], [2.004962, 5.375336, 2.706859], [7.993117, 7.149376, 3.640178], [7.994419, 4.485565, 4.342514], [7.969369, 1.695249, 15.052795], [1.98614, 3.545683, 13.777139], [7.975515, 5.346782, 13.066823], [7.976666, 2.656167, 12.142896], [1.987685, 4.478997, 11.191094], [5.98177, 1.770077, 10.335254], [7.979255, 3.52569, 9.479414], [1.990274, 5.348521, 8.527612], [1.991424, 2.657906, 7.603685], [7.980799, 4.459005, 6.893369], [1.99757, 6.309438, 5.617713]]}, "relaxed_by_dft_angstrom": {"symbols": ["Al", "Al", "Al", "Al", "Al", "Al", "Al", "Al", "Al", "Al", "Al", "Al", "Al", "Al", "Al", "Al", "Al", "Al", "Al", "Al", "Al", "Al", "Al", "Al", "Al", "Al", "Al", "Al", "Al", "Al", "Al", "Al", "Al", "Al", "Al", "Al", "Al", "Al", "Al", "Al", "Al", "Al", "Al", "Al", "Al", "Al", "Al", "Al", "Al", "Al", "Al", "Al", "Al", "Al", "Al", "Al", "Al", "Al", "Al", "Al", "Al", "Al", "Al", "Al", "Al", "Al", "Al", "Al", "Al", "Al", "Al", "Al", "Al", "Al", "Al", "Al", "Al", "Al", "Al", "Al", "Al", "Al", "Al", "Al", "Al", "Al", "Al", "Al"], "cell": [[7.9864, 0.0, 0.0], [0.0, 8.929067, 0.0], [1.963323, -0.967316, 20.647925]], "positions": [[3.97259, 7.97898, 16.325213], [3.972203, 5.308927, 17.015453], [1.974022, 7.07277, 17.953382], [1.972997, 4.421212, 18.898987], [3.969067, 6.188509, 19.753048], [9.958331, -0.945848, 20.659217], [2.004673, 1.816178, 0.91746], [4.000743, 3.583476, 1.771521], [3.999718, 0.931918, 2.717126], [2.001537, 2.695761, 3.655055], [2.00115, 0.025707, 4.345295], [1.978063, 6.17674, 15.056726], [3.980667, 8.007582, 13.782592], [1.9841, 0.87279, 13.089037], [1.985766, 7.104908, 12.143829], [3.983712, 0.001213, 11.19996], [7.97837, 6.234611, 10.335254], [1.990027, 8.003474, 9.470548], [3.987973, 0.89978, 8.526679], [3.98964, 7.131898, 7.581471], [1.993072, -0.002894, 6.887916], [3.995676, 1.827947, 5.613782], [5.96919, 3.514447, 16.325213], [5.968803, 0.844393, 17.015453], [3.970622, 2.608236, 17.953382], [3.969597, -0.043322, 18.898987], [5.965667, 1.723976, 19.753048], [3.968531, 3.518686, 20.659217], [4.001273, 6.280712, 0.91746], [5.997343, 8.04801, 1.771521], [5.996318, 5.396451, 2.717126], [3.998137, 7.160294, 3.655055], [3.99775, 4.490241, 4.345295], [3.974663, 1.712207, 15.056726], [5.977267, 3.543048, 13.782592], [3.9807, 5.337323, 13.089037], [3.982366, 2.640374, 12.143829], [5.980312, 4.465747, 11.19996], [1.98857, 1.770077, 10.335254], [3.986627, 3.538941, 9.470548], [5.984573, 5.364313, 8.526679], [5.98624, 2.667364, 7.581471], [3.989672, 4.461639, 6.887916], [5.992276, 6.292481, 5.613782], [7.96579, 7.97898, 16.325213], [7.965403, 5.308927, 17.015453], [5.967222, 7.07277, 17.953382], [5.966197, 4.421212, 18.898987], [7.962267, 6.188509, 19.753048], [5.965131, -0.945848, 20.659217], [5.997873, 1.816178, 0.91746], [7.993943, 3.583476, 1.771521], [7.992918, 0.931918, 2.717126], [5.994737, 2.695761, 3.655055], [5.99435, 0.025707, 4.345295], [5.971263, 6.17674, 15.056726], [7.973867, 8.007582, 13.782592], [5.9773, 0.87279, 13.089037], [5.978966, 7.104908, 12.143829], [7.976912, 0.001213, 11.19996], [3.98517, 6.234611, 10.335254], [5.983227, 8.003474, 9.470548], [7.981173, 0.89978, 8.526679], [7.98284, 7.131898, 7.581471], [5.986272, -0.002894, 6.887916], [7.988876, 1.827947, 5.613782], [1.97599, 3.514447, 16.325213], [1.975603, 0.844393, 17.015453], [7.963822, 2.608236, 17.953382], [7.962797, -0.043322, 18.898987], [1.972467, 1.723976, 19.753048], [7.961731, 3.518686, 20.659217], [7.994473, 6.280712, 0.91746], [2.004143, 8.04801, 1.771521], [2.003118, 5.396451, 2.717126], [7.991337, 7.160294, 3.655055], [7.99095, 4.490241, 4.345295], [7.967863, 1.712207, 15.056726], [1.984067, 3.543048, 13.782592], [7.9739, 5.337323, 13.089037], [7.975566, 2.640374, 12.143829], [1.987112, 4.465747, 11.19996], [5.98177, 1.770077, 10.335254], [7.979827, 3.538941, 9.470548], [1.991373, 5.364313, 8.526679], [1.99304, 2.667364, 7.581471], [7.982872, 4.461639, 6.887916], [1.999076, 6.292481, 5.613782]]}}, {"cell": "Σ5(210) tilt boundary with one Ru", "site": "interstitial, 10 neighbours at 2.46–2.96 Å and the next at 3.50", "energy_from_the_grain_eV": -0.571, "k_mesh": [6, 6, 3], "energy_eV": -53443.23699581707, "stress_GPa": [[0.7674, -0.0058, -0.0356], [-0.0058, 0.4534, 0.1385], [-0.0356, 0.1385, -0.6819]], "total_site_moment_bohr_magnetons": 0.0, "start_made_by": "relaxation in the learned potential PET-OMat", "start_angstrom": {"symbols": ["Al", "Al", "Al", "Al", "Al", "Al", "Al", "Al", "Al", "Al", "Al", "Al", "Al", "Al", "Al", "Al", "Al", "Al", "Al", "Al", "Al", "Al", "Al", "Al", "Al", "Al", "Al", "Al", "Al", "Al", "Al", "Al", "Al", "Al", "Al", "Al", "Al", "Al", "Al", "Al", "Al", "Al", "Al", "Al", "Al", "Al", "Al", "Al", "Al", "Al", "Al", "Al", "Al", "Al", "Al", "Al", "Al", "Al", "Al", "Al", "Al", "Al", "Al", "Al", "Al", "Al", "Al", "Al", "Al", "Al", "Al", "Al", "Al", "Al", "Al", "Al", "Al", "Al", "Al", "Al", "Al", "Al", "Al", "Al", "Al", "Al", "Al", "Al", "Ru"], "cell": [[7.9864, 0.0, 0.0], [0.0, 8.929067, 0.0], [1.963323, -0.967316, 20.647925]], "positions": [[3.966853, 8.014007, 16.320534], [3.973724, 5.347913, 17.017054], [1.978425, 7.11656, 17.96308], [1.976931, 4.483182, 18.915776], [3.9693, 6.246938, 19.759485], [9.96154, -0.888505, 20.658246], [1.986573, 1.900495, 0.872878], [4.003909, 3.698869, 1.729091], [4.002162, 1.038, 2.579715], [2.005039, 2.756612, 3.585517], [2.0525, 0.145873, 4.314989], [1.97935, 6.17254, 15.065105], [3.989411, 7.967815, 13.777986], [1.992685, 0.822322, 13.109374], [1.994973, 7.048083, 12.150953], [3.994009, -0.066584, 11.173716], [7.988592, 6.161792, 10.306751], [1.97773, 7.929155, 9.492805], [3.99843, 0.768293, 8.336866], [3.997791, 6.941904, 7.792314], [1.795694, -0.068078, 6.894389], [4.003076, 1.924098, 5.546993], [5.973404, 3.553156, 16.326775], [5.970711, 0.881006, 17.00114], [3.974377, 2.659643, 17.94762], [3.969075, 0.010305, 18.882277], [5.968014, 1.790819, 19.72865], [3.960614, 3.599863, 20.658756], [4.004501, 6.351567, 0.895259], [5.999358, 8.125891, 1.782503], [6.010719, 5.488228, 2.773686], [3.998099, 7.199616, 3.580057], [3.999548, 4.490964, 4.330226], [3.978452, 1.709804, 15.058063], [5.986203, 3.497125, 13.789964], [3.987944, 5.283324, 13.131711], [3.991891, 2.57769, 12.153292], [5.993569, 4.406753, 11.220039], [2.021364, 1.695156, 10.35841], [3.996903, 3.45043, 9.485447], [6.004257, 5.254224, 8.524903], [6.018369, 2.589516, 7.636748], [3.997925, 4.325569, 6.895726], [5.805927, 6.296575, 5.643657], [7.974602, 8.013039, 16.331372], [7.968052, 5.349183, 17.025215], [5.967233, 7.114915, 17.939585], [5.969084, 4.477552, 18.892089], [7.968584, 6.247782, 19.762265], [5.967872, -0.882733, 20.61062], [6.022388, 1.900829, 0.874427], [7.997595, 3.657008, 1.770825], [7.994155, 0.975402, 2.703224], [5.998698, 2.756285, 3.586548], [5.94352, 0.143827, 4.317444], [5.979823, 6.172076, 15.061525], [7.983188, 7.948067, 13.794394], [5.985892, 0.822648, 13.11234], [5.988426, 7.048129, 12.152692], [7.985894, -0.062237, 11.243733], [3.995016, 6.140265, 10.410809], [6.01557, 7.928264, 9.494216], [7.993263, 0.836113, 8.648415], [7.993167, 6.950206, 7.483912], [6.204489, -0.064167, 6.898156], [7.996575, 1.757816, 5.583232], [1.973895, 3.557961, 16.33737], [1.978262, 0.886951, 17.014673], [7.964149, 2.658475, 17.951162], [7.969912, 0.010765, 18.88578], [1.97616, 1.790436, 19.737203], [7.976195, 3.59989, 20.660605], [7.997008, 6.361668, 0.990432], [2.006402, 8.125597, 1.780129], [1.993462, 5.486795, 2.769899], [7.994426, 7.242101, 3.875205], [7.99394, 4.514656, 4.364222], [7.974117, 1.703179, 15.058332], [1.994181, 3.495754, 13.798072], [7.983804, 5.290577, 13.083348], [7.986552, 2.575448, 12.168935], [1.994478, 4.405344, 11.223418], [5.969822, 1.695162, 10.358519], [7.990825, 3.454277, 9.516579], [1.992002, 5.253452, 8.528268], [1.980988, 2.587547, 7.634978], [7.993606, 4.297621, 6.897241], [2.192335, 6.290893, 5.642355], [4.000285, 8.32871, 5.805308]]}, "relaxed_by_dft_angstrom": {"symbols": ["Al", "Al", "Al", "Al", "Al", "Al", "Al", "Al", "Al", "Al", "Al", "Al", "Al", "Al", "Al", "Al", "Al", "Al", "Al", "Al", "Al", "Al", "Al", "Al", "Al", "Al", "Al", "Al", "Al", "Al", "Al", "Al", "Al", "Al", "Al", "Al", "Al", "Al", "Al", "Al", "Al", "Al", "Al", "Al", "Al", "Al", "Al", "Al", "Al", "Al", "Al", "Al", "Al", "Al", "Al", "Al", "Al", "Al", "Al", "Al", "Al", "Al", "Al", "Al", "Al", "Al", "Al", "Al", "Al", "Al", "Al", "Al", "Al", "Al", "Al", "Al", "Al", "Al", "Al", "Al", "Al", "Al", "Al", "Al", "Al", "Al", "Al", "Al", "Ru"], "cell": [[7.9864, 0.0, 0.0], [0.0, 8.929067, 0.0], [1.963323, -0.967316, 20.647925]], "positions": [[3.972998, 8.02021, 16.320721], [3.979934, 5.351852, 17.014264], [1.979718, 7.116656, 17.948801], [1.975912, 4.484768, 18.910471], [3.966384, 6.251228, 19.747302], [9.962664, -0.890344, 20.652959], [2.00278, 1.889557, 0.872912], [4.004647, 3.661713, 1.734357], [4.003663, 1.008436, 2.637517], [2.001354, 2.758698, 3.585329], [2.011565, 0.129838, 4.316863], [1.983378, 6.172053, 15.071692], [3.99319, 7.956608, 13.781934], [1.99148, 0.817714, 13.12184], [1.995347, 7.048286, 12.160355], [3.99377, -0.062007, 11.195071], [7.987264, 6.156332, 10.3353], [1.974365, 7.929648, 9.506985], [3.997109, 0.769175, 8.395713], [3.995711, 6.971703, 7.789243], [1.819917, -0.05707, 6.908435], [4.004796, 1.950852, 5.545538], [5.976164, 3.55387, 16.324478], [5.974425, 0.888233, 17.005174], [3.978306, 2.6647, 17.943549], [3.96928, 0.01983, 18.881586], [5.96884, 1.796613, 19.726076], [3.966422, 3.591826, 20.647729], [4.004838, 6.335415, 0.875952], [6.002281, 8.118396, 1.761081], [6.007972, 5.460912, 2.737919], [4.002495, 7.198689, 3.532324], [4.003033, 4.508898, 4.329539], [3.985446, 1.706955, 15.059015], [5.983191, 3.493399, 13.794462], [3.989105, 5.283259, 13.136131], [3.990439, 2.579592, 12.165535], [5.985524, 4.403108, 11.225587], [2.017856, 1.692716, 10.372077], [3.994108, 3.447127, 9.495264], [6.000449, 5.260262, 8.537474], [6.012278, 2.590667, 7.654391], [3.996061, 4.346122, 6.895974], [5.817193, 6.329116, 5.626869], [7.969269, 8.006279, 16.330241], [7.966408, 5.347862, 17.025037], [5.967911, 7.125523, 17.949062], [5.970721, 4.486399, 18.883297], [7.971553, 6.251045, 19.752527], [5.967036, -0.87998, 20.62444], [6.006136, 1.89099, 0.874059], [7.99663, 3.643583, 1.757714], [7.996414, 0.990961, 2.678849], [6.004822, 2.758375, 3.588478], [5.99186, 0.12936, 4.319976], [5.982978, 6.164496, 15.065789], [7.979954, 7.944725, 13.795032], [5.988618, 0.817968, 13.118528], [5.987036, 7.04715, 12.15915], [7.984899, -0.059958, 11.240466], [3.993019, 6.145243, 10.415561], [6.015184, 7.931142, 9.508395], [7.987373, 0.830137, 8.644251], [7.991585, 6.972672, 7.52557], [6.174772, -0.061031, 6.910241], [7.98908, 1.76043, 5.612171], [1.975558, 3.551443, 16.340095], [1.976021, 0.880927, 17.013904], [7.963631, 2.663166, 17.950759], [7.970397, 0.015761, 18.883047], [1.976326, 1.786912, 19.732485], [7.970742, 3.591809, 20.64797], [7.997166, 6.35093, 0.953274], [2.005602, 8.119056, 1.758247], [1.999063, 5.46235, 2.736353], [7.993549, 7.219836, 3.772428], [7.997159, 4.525497, 4.36017], [7.974401, 1.689124, 15.060937], [1.997259, 3.492853, 13.805373], [7.983989, 5.289069, 13.084819], [7.986241, 2.57176, 12.18243], [1.999665, 4.401132, 11.226739], [5.969217, 1.694404, 10.3725], [7.987601, 3.446562, 9.52982], [1.989687, 5.258781, 8.536286], [1.979194, 2.590595, 7.657135], [7.988589, 4.313259, 6.898207], [2.183695, 6.327477, 5.62748], [3.998154, 8.350348, 5.756516]]}}, {"cell": "Σ5(210) tilt boundary with one Ru", "site": "interstitial, 11 neighbours at 2.47–3.29 Å and the next at 4.11", "energy_from_the_grain_eV": -0.569, "k_mesh": [6, 6, 3], "energy_eV": -53443.231256213076, "stress_GPa": [[0.7953, -0.0069, -0.0369], [-0.0069, 0.5056, -0.0365], [-0.0369, -0.0365, -0.7631]], "total_site_moment_bohr_magnetons": 0.0, "start_made_by": "relaxation in the learned potential PET-OMat", "start_angstrom": {"symbols": ["Al", "Al", "Al", "Al", "Al", "Al", "Al", "Al", "Al", "Al", "Al", "Al", "Al", "Al", "Al", "Al", "Al", "Al", "Al", "Al", "Al", "Al", "Al", "Al", "Al", "Al", "Al", "Al", "Al", "Al", "Al", "Al", "Al", "Al", "Al", "Al", "Al", "Al", "Al", "Al", "Al", "Al", "Al", "Al", "Al", "Al", "Al", "Al", "Al", "Al", "Al", "Al", "Al", "Al", "Al", "Al", "Al", "Al", "Al", "Al", "Al", "Al", "Al", "Al", "Al", "Al", "Al", "Al", "Al", "Al", "Al", "Al", "Al", "Al", "Al", "Al", "Al", "Al", "Al", "Al", "Al", "Al", "Al", "Al", "Al", "Al", "Al", "Al", "Ru"], "cell": [[7.9864, 0.0, 0.0], [0.0, 8.929067, 0.0], [1.963323, -0.967316, 20.647925]], "positions": [[3.967529, 7.986963, 16.329773], [3.965465, 5.319666, 17.018121], [1.968287, 7.082235, 17.953504], [1.968664, 4.430741, 18.882791], [3.965944, 6.197276, 19.755378], [9.953784, -0.932425, 20.643143], [1.997373, 1.826901, 0.886072], [3.997221, 3.577849, 1.755939], [3.994095, 0.916821, 2.655397], [2.007157, 2.679072, 3.597974], [2.05971, 0.04507, 4.323197], [1.979458, 6.193139, 15.064269], [3.984156, 8.01626, 13.792061], [1.987842, 0.89061, 13.121485], [1.990151, 7.122189, 12.15273], [3.986896, 0.013893, 11.231116], [7.982766, 6.239275, 10.391639], [1.998734, 8.020358, 9.494377], [3.993341, 0.899223, 8.599983], [3.994991, 7.094832, 7.459497], [2.068637, 0.031508, 6.929042], [3.997534, 1.763636, 5.6243], [5.961798, 3.53031, 16.339499], [5.962855, 0.854623, 17.012594], [3.964331, 2.620161, 17.948598], [3.967176, -0.032803, 18.885399], [5.961723, 1.733538, 19.740403], [3.972551, 3.536775, 20.652423], [3.996713, 6.28904, 0.969644], [5.98822, 8.053195, 1.759142], [5.981634, 5.383443, 2.747006], [3.994686, 7.114435, 3.78441], [3.993417, 4.422132, 4.355115], [3.973219, 1.728176, 15.065062], [5.976713, 3.566513, 13.801042], [3.984206, 5.361363, 13.077861], [3.987787, 2.653304, 12.169663], [5.975523, 4.491462, 11.216495], [1.990022, 1.790938, 10.380485], [3.991658, 3.542199, 9.499357], [5.980986, 5.364509, 8.511911], [5.984052, 2.664615, 7.652485], [3.995026, 4.400301, 6.895812], [6.156242, 6.296651, 5.622534], [7.957928, 7.989588, 16.330755], [7.962389, 5.320058, 17.013024], [5.962153, 7.075039, 17.95346], [5.96279, 4.437894, 18.91249], [7.957004, 6.196625, 19.75302], [5.960642, -0.94366, 20.639499], [5.997606, 1.826976, 0.88613], [7.990394, 3.599371, 1.741005], [7.988044, 0.916936, 2.735835], [5.982573, 2.679006, 3.597566], [5.923338, 0.046331, 4.322195], [5.964778, 6.192838, 15.067729], [7.976432, 8.02217, 13.792951], [5.978854, 0.889824, 13.120239], [5.981834, 7.122194, 12.151464], [7.981076, 0.023288, 11.22568], [3.989484, 6.255243, 10.288839], [5.982534, 8.020712, 9.493626], [7.986133, 0.899901, 8.526802], [7.985578, 7.073739, 7.736159], [5.921403, 0.029609, 6.927486], [7.991365, 1.913998, 5.622281], [1.970544, 3.526154, 16.325801], [1.97136, 0.853802, 17.003], [7.959587, 2.620615, 17.947414], [7.957002, -0.032144, 18.885624], [1.968137, 1.73873, 19.73183], [7.949703, 3.536649, 20.651698], [7.99023, 6.275286, 0.875831], [2.002985, 8.053759, 1.760121], [2.008455, 5.384404, 2.749279], [7.985489, 7.084095, 3.515889], [7.985917, 4.418254, 4.339329], [7.964034, 1.731077, 15.068308], [1.991207, 3.568257, 13.791322], [7.975467, 5.350625, 13.120074], [7.978664, 2.660568, 12.171037], [2.000709, 4.492838, 11.212432], [5.988807, 1.790118, 10.380446], [7.984019, 3.565923, 9.511443], [2.004178, 5.365208, 8.507835], [2.003739, 2.666862, 7.652898], [7.98514, 4.40786, 6.90764], [1.830128, 6.299256, 5.622487], [7.987737, 8.312691, 5.630527]]}, "relaxed_by_dft_angstrom": {"symbols": ["Al", "Al", "Al", "Al", "Al", "Al", "Al", "Al", "Al", "Al", "Al", "Al", "Al", "Al", "Al", "Al", "Al", "Al", "Al", "Al", "Al", "Al", "Al", "Al", "Al", "Al", "Al", "Al", "Al", "Al", "Al", "Al", "Al", "Al", "Al", "Al", "Al", "Al", "Al", "Al", "Al", "Al", "Al", "Al", "Al", "Al", "Al", "Al", "Al", "Al", "Al", "Al", "Al", "Al", "Al", "Al", "Al", "Al", "Al", "Al", "Al", "Al", "Al", "Al", "Al", "Al", "Al", "Al", "Al", "Al", "Al", "Al", "Al", "Al", "Al", "Al", "Al", "Al", "Al", "Al", "Al", "Al", "Al", "Al", "Al", "Al", "Al", "Al", "Ru"], "cell": [[7.9864, 0.0, 0.0], [0.0, 8.929067, 0.0], [1.963323, -0.967316, 20.647925]], "positions": [[3.968518, 7.971941, 16.331889], [3.965642, 5.312586, 17.018814], [1.968888, 7.083083, 17.952327], [1.970447, 4.434356, 18.877328], [3.968813, 6.1965, 19.749525], [9.953797, -0.937293, 20.638989], [1.992754, 1.823572, 0.880091], [3.996642, 3.57064, 1.745885], [3.996263, 0.92949, 2.652513], [2.00714, 2.693618, 3.590368], [2.062294, 0.056733, 4.321519], [1.98314, 6.181507, 15.066779], [3.980791, 8.015478, 13.796751], [1.990002, 0.891065, 13.119112], [1.991382, 7.124107, 12.159038], [3.985655, 0.017563, 11.230973], [7.980094, 6.233306, 10.407082], [2.004288, 8.015276, 9.507436], [3.988679, 0.902245, 8.611419], [3.991326, 7.083806, 7.514338], [2.091037, 0.024137, 6.925239], [3.990265, 1.78234, 5.621961], [5.961309, 3.517778, 16.340192], [5.963777, 0.842825, 17.010056], [3.963151, 2.616739, 17.947349], [3.967728, -0.033127, 18.883637], [5.962409, 1.729882, 19.730494], [3.968171, 3.530141, 20.645418], [3.997582, 6.282539, 0.945307], [5.98588, 8.051483, 1.749066], [5.987218, 5.381999, 2.727685], [3.993466, 7.122418, 3.74135], [3.996599, 4.441617, 4.352636], [3.974506, 1.71049, 15.064515], [5.979473, 3.56878, 13.8085], [3.984829, 5.36019, 13.0833], [3.986889, 2.650347, 12.182264], [5.980208, 4.486765, 11.225237], [1.980829, 1.781347, 10.383517], [3.988119, 3.530632, 9.518382], [5.97776, 5.350406, 8.52792], [5.974715, 2.66481, 7.664322], [3.989481, 4.405807, 6.897158], [6.158851, 6.334035, 5.624244], [7.961316, 7.984492, 16.326443], [7.965966, 5.315924, 17.008003], [5.965568, 7.071569, 17.94868], [5.962369, 4.435505, 18.907485], [7.955726, 6.197391, 19.743852], [5.962642, -0.946557, 20.644816], [6.002188, 1.822235, 0.879199], [7.990613, 3.586289, 1.741952], [7.989984, 0.916388, 2.720007], [5.984896, 2.693957, 3.588304], [5.927648, 0.056183, 4.317385], [5.969888, 6.191396, 15.070331], [7.981564, 8.025344, 13.789655], [5.977371, 0.88993, 13.123387], [5.98019, 7.126553, 12.159717], [7.980617, 0.02299, 11.220602], [3.988039, 6.246456, 10.320692], [5.971772, 8.015511, 9.506169], [7.983485, 0.875981, 8.496553], [7.982506, 7.07504, 7.764855], [5.88997, 0.026505, 6.922665], [7.990812, 1.943958, 5.610385], [1.974968, 3.519375, 16.323081], [1.974062, 0.852212, 17.003415], [7.963783, 2.619505, 17.941378], [7.958377, -0.029266, 18.882882], [1.968564, 1.740853, 19.728648], [7.955551, 3.530526, 20.644037], [7.990676, 6.268678, 0.86587], [2.008242, 8.051054, 1.751918], [2.006138, 5.381272, 2.728631], [7.988856, 7.112827, 3.501962], [7.989581, 4.446665, 4.339], [7.97089, 1.723433, 15.066103], [1.988938, 3.569404, 13.795082], [7.976106, 5.358199, 13.12803], [7.977546, 2.66485, 12.177789], [1.992816, 4.488396, 11.222572], [5.993827, 1.78109, 10.384051], [7.981606, 3.543106, 9.513315], [2.000491, 5.351248, 8.528456], [2.004706, 2.664124, 7.66186], [7.98346, 4.416968, 6.906525], [1.827934, 6.336054, 5.623391], [7.98479, 8.340964, 5.648167]]}}, {"cell": "Σ5(210) tilt boundary with one Ru", "site": "in place of one Al, 0.5 Å from site 1, with like sites only 2.54 Å apart, 9 neighbours at 2.49–2.61 Å and the next at 3.63", "energy_from_the_grain_eV": -0.285, "k_mesh": [6, 6, 3], "energy_eV": -52902.523180419936, "stress_GPa": [[1.1826, -0.0046, -0.0456], [-0.0046, 1.4279, 0.6029], [-0.0456, 0.6029, 0.6533]], "total_site_moment_bohr_magnetons": 0.0, "start_made_by": "relaxation in the learned potential PET-OMat", "start_angstrom": {"symbols": ["Al", "Al", "Al", "Al", "Al", "Al", "Al", "Al", "Al", "Al", "Al", "Al", "Al", "Al", "Al", "Al", "Al", "Al", "Al", "Al", "Al", "Al", "Al", "Al", "Al", "Al", "Al", "Al", "Al", "Al", "Al", "Al", "Al", "Al", "Al", "Al", "Al", "Al", "Al", "Al", "Al", "Al", "Al", "Al", "Al", "Al", "Al", "Al", "Al", "Al", "Al", "Al", "Al", "Al", "Ru", "Al", "Al", "Al", "Al", "Al", "Al", "Al", "Al", "Al", "Al", "Al", "Al", "Al", "Al", "Al", "Al", "Al", "Al", "Al", "Al", "Al", "Al", "Al", "Al", "Al", "Al", "Al", "Al", "Al", "Al", "Al", "Al", "Al"], "cell": [[7.9864, 0.0, 0.0], [0.0, 8.929067, 0.0], [1.963323, -0.967316, 20.647925]], "positions": [[3.969585, 8.052963, 16.322201], [3.969684, 5.392184, 17.020665], [1.972743, 7.188089, 17.984048], [1.975239, 4.555389, 18.918943], [3.966831, 6.3261, 19.774279], [9.914991, -0.781332, 20.734347], [2.001131, 1.984886, 0.97136], [3.98952, 3.779828, 1.803036], [3.988978, 1.116177, 2.778712], [1.996929, 2.75841, 3.808891], [1.997819, -0.035699, 4.275065], [1.97448, 6.175421, 15.037126], [3.98854, 7.923995, 13.763674], [1.986865, 0.777483, 13.050427], [1.989834, 6.99292, 12.109156], [3.989644, -0.139341, 11.142351], [7.98258, 6.092571, 10.272495], [1.994715, 7.843461, 9.388902], [4.045136, 0.684762, 8.419133], [4.00637, 6.915049, 7.468786], [1.998804, -0.164058, 6.821468], [4.034652, 1.594455, 5.576032], [5.972759, 3.595376, 16.326057], [5.966717, 0.930198, 17.025661], [3.967272, 2.711468, 17.962733], [3.968364, 0.066659, 18.93955], [5.954249, 1.865323, 19.769276], [3.965708, 3.662305, 20.672742], [4.035075, 6.47139, 0.991356], [5.991439, 8.24561, 1.990915], [5.990088, 5.620401, 2.780108], [4.379597, 7.509283, 4.370969], [3.921866, 4.718754, 4.324526], [3.973704, 1.702838, 15.035417], [5.980544, 3.455146, 13.775902], [3.987792, 5.252036, 13.059482], [3.98188, 2.524309, 12.116535], [5.983922, 4.33758, 11.19459], [1.992363, 1.595802, 10.276288], [3.984562, 3.36669, 9.452031], [5.988864, 5.13622, 8.522022], [5.989263, 2.431243, 7.552308], [3.967687, 4.137507, 6.83432], [5.990279, 5.711395, 5.817407], [7.962812, 8.050622, 16.317345], [7.964263, 5.402112, 17.046484], [5.963753, 7.187477, 17.982055], [5.961448, 4.555597, 18.920564], [7.960474, 6.346848, 19.795477], [6.003661, -0.780496, 20.73258], [5.995424, 2.013813, 0.936656], [7.99928, 3.779663, 1.804891], [7.993234, 1.113346, 2.779615], [5.991441, 2.997141, 3.710691], [5.988401, 0.565511, 4.228429], [5.975982, 6.173674, 15.037704], [7.969954, 7.924029, 13.759692], [5.979417, 0.781094, 13.047651], [5.981578, 7.003915, 12.07867], [7.978825, -0.139783, 11.140916], [3.989265, 6.092182, 10.273948], [5.987859, 7.838947, 9.336956], [7.932848, 0.683276, 8.418777], [7.975297, 6.914522, 7.467474], [5.991213, -0.32643, 6.545027], [7.947777, 1.594134, 5.577228], [1.966823, 3.594749, 16.319116], [1.974798, 0.929596, 17.024679], [7.962479, 2.721478, 17.976239], [7.961285, 0.085111, 18.905433], [1.980265, 1.864477, 19.769707], [7.96011, 3.690936, 20.676183], [7.953074, 6.472241, 0.994552], [2.002695, 8.214721, 1.759473], [1.998626, 5.643793, 2.719507], [7.600662, 7.511404, 4.373277], [8.055058, 4.723899, 4.326535], [7.970162, 1.699986, 15.033156], [1.985411, 3.46461, 13.764783], [7.971774, 5.252302, 13.054957], [7.982157, 2.523216, 12.11599], [1.991177, 4.341675, 11.162295], [5.985241, 1.608286, 10.294483], [7.990243, 3.365806, 9.452091], [1.995504, 5.187556, 8.450344], [1.996053, 2.447752, 7.551088], [8.012665, 4.137128, 6.835319], [2.000954, 6.242096, 5.57808]]}, "relaxed_by_dft_angstrom": {"symbols": ["Al", "Al", "Al", "Al", "Al", "Al", "Al", "Al", "Al", "Al", "Al", "Al", "Al", "Al", "Al", "Al", "Al", "Al", "Al", "Al", "Al", "Al", "Al", "Al", "Al", "Al", "Al", "Al", "Al", "Al", "Al", "Al", "Al", "Al", "Al", "Al", "Al", "Al", "Al", "Al", "Al", "Al", "Al", "Al", "Al", "Al", "Al", "Al", "Al", "Al", "Al", "Al", "Al", "Al", "Ru", "Al", "Al", "Al", "Al", "Al", "Al", "Al", "Al", "Al", "Al", "Al", "Al", "Al", "Al", "Al", "Al", "Al", "Al", "Al", "Al", "Al", "Al", "Al", "Al", "Al", "Al", "Al", "Al", "Al", "Al", "Al", "Al", "Al"], "cell": [[7.9864, 0.0, 0.0], [0.0, 8.929067, 0.0], [1.963323, -0.967316, 20.647925]], "positions": [[3.971422, 8.080907, 16.307716], [3.970392, 5.424454, 17.035732], [1.977528, 7.218018, 17.978512], [1.973262, 4.581872, 18.919361], [3.967544, 6.351329, 19.791742], [9.928296, -0.775577, 20.72016], [2.00359, 1.97984, 0.950655], [3.990558, 3.760405, 1.792881], [4.002638, 1.10543, 2.75291], [1.999904, 2.787904, 3.757338], [1.998842, 0.063669, 4.288912], [1.976415, 6.182907, 15.043148], [3.989381, 7.886402, 13.755278], [1.986327, 0.748771, 13.064343], [1.987603, 6.96901, 12.109337], [3.987863, -0.161487, 11.147738], [7.980412, 6.069307, 10.290107], [1.990782, 7.829475, 9.405413], [4.032415, 0.67301, 8.444499], [3.997402, 6.905433, 7.504133], [1.994084, -0.176702, 6.823347], [4.047116, 1.617904, 5.587046], [5.967509, 3.630029, 16.317322], [5.961724, 0.959862, 17.023243], [3.968693, 2.741933, 17.961722], [3.969861, 0.090446, 18.925661], [5.958706, 1.883545, 19.75913], [3.96645, 3.66999, 20.672991], [4.029646, 6.468592, 0.991672], [5.995732, 8.237265, 1.964232], [5.99401, 5.603953, 2.768185], [4.333442, 7.511293, 4.305458], [3.943223, 4.725729, 4.322397], [3.971585, 1.708484, 15.035934], [5.979498, 3.426529, 13.772919], [3.989238, 5.224121, 13.06393], [3.980197, 2.494508, 12.124437], [5.981863, 4.310309, 11.194311], [1.989975, 1.583044, 10.295643], [3.982163, 3.349438, 9.459133], [5.985717, 5.121302, 8.525073], [5.986611, 2.426213, 7.600331], [3.971851, 4.142521, 6.832998], [5.988904, 5.789059, 5.818526], [7.962629, 8.081795, 16.312138], [7.964567, 5.4348, 17.045561], [5.961296, 7.215074, 17.978814], [5.964595, 4.582317, 18.923079], [7.961813, 6.360841, 19.795227], [5.993596, -0.775699, 20.719187], [5.996388, 2.009438, 0.913212], [8.002002, 3.760455, 1.79442], [7.985159, 1.104681, 2.753713], [5.994847, 2.962003, 3.660367], [5.992043, 0.537804, 4.228759], [5.97762, 6.17764, 15.03703], [7.97101, 7.893831, 13.756108], [5.980289, 0.755475, 13.052392], [5.982457, 6.977013, 12.091536], [7.977583, -0.16164, 11.147306], [3.98694, 6.067478, 10.288813], [5.985186, 7.817847, 9.356349], [7.938498, 0.672617, 8.445437], [7.976974, 6.90509, 7.503378], [5.986646, -0.326303, 6.56182], [7.932338, 1.616198, 5.589307], [1.972841, 3.632282, 16.311625], [1.979572, 0.958243, 17.022237], [7.963143, 2.758031, 17.961257], [7.960881, 0.109, 18.896844], [1.977825, 1.882385, 19.757324], [7.961693, 3.69351, 20.674333], [7.962778, 6.468971, 0.993177], [2.002448, 8.203737, 1.793766], [2.002395, 5.621346, 2.71689], [7.648994, 7.512892, 4.311337], [8.043049, 4.729575, 4.320916], [7.976631, 1.704419, 15.031106], [1.986861, 3.431267, 13.761009], [7.971348, 5.226353, 13.066858], [7.982632, 2.498995, 12.122773], [1.989448, 4.316906, 11.165925], [5.983829, 1.58692, 10.315303], [7.986322, 3.348845, 9.459064], [1.991555, 5.172212, 8.458186], [1.9921, 2.436859, 7.580241], [8.001187, 4.140962, 6.83014], [1.998102, 6.252341, 5.597591]]}}, {"cell": "clean Σ9(221) tilt boundary", "dft_version": "0.2.0", "k_mesh": [6, 6, 2], "energy_eV": -51873.95274300951, "stress_GPa": [[0.6653, -0.0, -0.0], [-0.0, 0.4298, -0.0756], [-0.0, -0.0756, -0.1205]], "total_site_moment_bohr_magnetons": 0.0, "start_made_by": "relaxation in the learned potential PET-OMat", "start_angstrom": {"symbols": ["Al", "Al", "Al", "Al", "Al", "Al", "Al", "Al", "Al", "Al", "Al", "Al", "Al", "Al", "Al", "Al", "Al", "Al", "Al", "Al", "Al", "Al", "Al", "Al", "Al", "Al", "Al", "Al", "Al", "Al", "Al", "Al", "Al", "Al", "Al", "Al", "Al", "Al", "Al", "Al", "Al", "Al", "Al", "Al", "Al", "Al", "Al", "Al", "Al", "Al", "Al", "Al", "Al", "Al", "Al", "Al", "Al", "Al", "Al", "Al", "Al", "Al", "Al", "Al", "Al", "Al", "Al", "Al", "Al", "Al", "Al", "Al", "Al", "Al", "Al", "Al", "Al", "Al", "Al", "Al", "Al", "Al", "Al", "Al", "Al", "Al", "Al", "Al", "Al", "Al", "Al", "Al", "Al", "Al", "Al", "Al"], "cell": [[8.470856, 0.0, 0.0], [0.0, 8.470856, 0.0], [-0.0, -1.976533, 22.169873]], "positions": [[0.696981, 6.234235, 17.330133], [2.10879, 0.186205, 16.924385], [0.696981, 1.96728, 18.621892], [2.10879, 4.391044, 18.980704], [0.696981, -1.683618, 19.920353], [2.10879, 0.587889, 20.543976], [0.696981, 2.988031, 21.191383], [2.10879, 5.304702, 21.759375], [0.696981, 1.185464, 0.437215], [2.10879, 3.502134, 1.005208], [0.696981, 5.902277, 1.652615], [2.10879, 8.173784, 2.276238], [0.696981, 2.099122, 3.215887], [2.10879, 4.522885, 3.574698], [0.696981, 6.30396, 5.272205], [2.10879, 0.255931, 4.866457], [0.696981, 2.575184, 16.034259], [2.10879, 4.859469, 15.412936], [0.696981, -1.197228, 14.764753], [2.10879, 1.113983, 14.130154], [0.696981, 3.473735, 13.374828], [2.10879, 5.840253, 12.779496], [0.696981, -0.286709, 12.099228], [2.10879, 2.048191, 11.437266], [0.696981, 4.441974, 10.759324], [2.10879, 6.776875, 10.097363], [0.696981, 0.649913, 9.417095], [2.10879, 3.016431, 8.821762], [0.696981, 5.376183, 8.066436], [2.10879, 7.687393, 7.431838], [0.696981, 1.630697, 6.783655], [2.10879, 3.914982, 6.162332], [3.5206, 6.234235, 17.330133], [4.932409, 0.186205, 16.924385], [3.5206, 1.96728, 18.621892], [4.932409, 4.391044, 18.980704], [3.5206, -1.683618, 19.920353], [4.932409, 0.587889, 20.543976], [3.5206, 2.988031, 21.191383], [4.932409, 5.304702, 21.759375], [3.5206, 1.185464, 0.437215], [4.932409, 3.502134, 1.005208], [3.5206, 5.902277, 1.652615], [4.932409, 8.173784, 2.276238], [3.5206, 2.099122, 3.215887], [4.932409, 4.522885, 3.574698], [3.5206, 6.30396, 5.272205], [4.932409, 0.255931, 4.866457], [3.5206, 2.575184, 16.034259], [4.932409, 4.859469, 15.412936], [3.5206, -1.197228, 14.764753], [4.932409, 1.113983, 14.130154], [3.5206, 3.473735, 13.374828], [4.932409, 5.840253, 12.779496], [3.5206, -0.286709, 12.099228], [4.932409, 2.048191, 11.437266], [3.5206, 4.441974, 10.759324], [4.932409, 6.776875, 10.097363], [3.5206, 0.649913, 9.417095], [4.932409, 3.016431, 8.821762], [3.5206, 5.376183, 8.066436], [4.932409, 7.687393, 7.431838], [3.5206, 1.630697, 6.783655], [4.932409, 3.914982, 6.162332], [6.344218, 6.234235, 17.330133], [7.756028, 0.186205, 16.924385], [6.344218, 1.96728, 18.621892], [7.756028, 4.391044, 18.980704], [6.344218, -1.683618, 19.920353], [7.756028, 0.587889, 20.543976], [6.344218, 2.988031, 21.191383], [7.756028, 5.304702, 21.759375], [6.344218, 1.185464, 0.437215], [7.756028, 3.502134, 1.005208], [6.344218, 5.902277, 1.652615], [7.756028, 8.173784, 2.276238], [6.344218, 2.099122, 3.215887], [7.756028, 4.522885, 3.574698], [6.344218, 6.30396, 5.272205], [7.756028, 0.255931, 4.866457], [6.344218, 2.575184, 16.034259], [7.756028, 4.859469, 15.412936], [6.344218, -1.197228, 14.764753], [7.756028, 1.113983, 14.130154], [6.344218, 3.473735, 13.374828], [7.756028, 5.840253, 12.779496], [6.344218, -0.286709, 12.099228], [7.756028, 2.048191, 11.437266], [6.344218, 4.441974, 10.759324], [7.756028, 6.776875, 10.097363], [6.344218, 0.649913, 9.417095], [7.756028, 3.016431, 8.821762], [6.344218, 5.376183, 8.066436], [7.756028, 7.687393, 7.431838], [6.344218, 1.630697, 6.783655], [7.756028, 3.914982, 6.162332]]}, "relaxed_by_dft_angstrom": {"symbols": ["Al", "Al", "Al", "Al", "Al", "Al", "Al", "Al", "Al", "Al", "Al", "Al", "Al", "Al", "Al", "Al", "Al", "Al", "Al", "Al", "Al", "Al", "Al", "Al", "Al", "Al", "Al", "Al", "Al", "Al", "Al", "Al", "Al", "Al", "Al", "Al", "Al", "Al", "Al", "Al", "Al", "Al", "Al", "Al", "Al", "Al", "Al", "Al", "Al", "Al", "Al", "Al", "Al", "Al", "Al", "Al", "Al", "Al", "Al", "Al", "Al", "Al", "Al", "Al", "Al", "Al", "Al", "Al", "Al", "Al", "Al", "Al", "Al", "Al", "Al", "Al", "Al", "Al", "Al", "Al", "Al", "Al", "Al", "Al", "Al", "Al", "Al", "Al", "Al", "Al", "Al", "Al", "Al", "Al", "Al", "Al"], "cell": [[8.470856, 0.0, 0.0], [0.0, 8.470856, 0.0], [0.0, -1.976533, 22.169873]], "positions": [[0.696981, 6.229001, 17.336479], [2.10879, 0.177222, 16.872557], [0.696981, 1.940327, 18.605692], [2.10879, 4.371226, 19.00581], [0.696981, -1.684727, 19.921226], [2.10879, 0.599334, 20.554629], [0.696981, 2.985345, 21.175423], [2.10879, 5.308832, 21.767718], [0.696981, 1.181334, 0.428872], [2.10879, 3.50482, 1.021167], [0.696981, 5.890831, 1.641961], [2.10879, 8.174893, 2.275364], [0.696981, 2.118939, 3.190781], [2.10879, 4.549839, 3.590899], [0.696981, 6.312944, 5.324033], [2.10879, 0.261165, 4.860111], [0.696981, 2.576846, 16.02574], [2.10879, 4.871409, 15.406802], [0.696981, -1.206397, 14.759712], [2.10879, 1.113511, 14.11714], [0.696981, 3.477314, 13.383515], [2.10879, 5.834682, 12.773413], [0.696981, -0.284554, 12.097152], [2.10879, 2.055143, 11.438552], [0.696981, 4.435023, 10.758039], [2.10879, 6.774719, 10.099438], [0.696981, 0.655483, 9.423177], [2.10879, 3.012851, 8.813076], [0.696981, 5.376655, 8.079451], [2.10879, 7.696562, 7.436878], [0.696981, 1.618757, 6.789789], [2.10879, 3.913319, 6.170851], [3.5206, 6.229001, 17.336479], [4.932409, 0.177222, 16.872557], [3.5206, 1.940327, 18.605692], [4.932409, 4.371226, 19.00581], [3.5206, -1.684727, 19.921226], [4.932409, 0.599334, 20.554629], [3.5206, 2.985345, 21.175423], [4.932409, 5.308832, 21.767718], [3.5206, 1.181334, 0.428872], [4.932409, 3.50482, 1.021167], [3.5206, 5.890831, 1.641961], [4.932409, 8.174893, 2.275364], [3.5206, 2.118939, 3.190781], [4.932409, 4.549839, 3.590899], [3.5206, 6.312944, 5.324033], [4.932409, 0.261165, 4.860111], [3.5206, 2.576846, 16.02574], [4.932409, 4.871409, 15.406802], [3.5206, -1.206397, 14.759712], [4.932409, 1.113511, 14.11714], [3.5206, 3.477314, 13.383515], [4.932409, 5.834682, 12.773413], [3.5206, -0.284554, 12.097152], [4.932409, 2.055143, 11.438552], [3.5206, 4.435023, 10.758039], [4.932409, 6.774719, 10.099438], [3.5206, 0.655483, 9.423177], [4.932409, 3.012851, 8.813076], [3.5206, 5.376655, 8.079451], [4.932409, 7.696562, 7.436878], [3.5206, 1.618757, 6.789789], [4.932409, 3.913319, 6.170851], [6.344218, 6.229001, 17.336479], [7.756028, 0.177222, 16.872557], [6.344218, 1.940327, 18.605692], [7.756028, 4.371226, 19.00581], [6.344218, -1.684727, 19.921226], [7.756028, 0.599334, 20.554629], [6.344218, 2.985345, 21.175423], [7.756028, 5.308832, 21.767718], [6.344218, 1.181334, 0.428872], [7.756028, 3.50482, 1.021167], [6.344218, 5.890831, 1.641961], [7.756028, 8.174893, 2.275364], [6.344218, 2.118939, 3.190781], [7.756028, 4.549839, 3.590899], [6.344218, 6.312944, 5.324033], [7.756028, 0.261165, 4.860111], [6.344218, 2.576846, 16.02574], [7.756028, 4.871409, 15.406802], [6.344218, -1.206397, 14.759712], [7.756028, 1.113511, 14.11714], [6.344218, 3.477314, 13.383515], [7.756028, 5.834682, 12.773413], [6.344218, -0.284554, 12.097152], [7.756028, 2.055143, 11.438552], [6.344218, 4.435023, 10.758039], [7.756028, 6.774719, 10.099438], [6.344218, 0.655483, 9.423177], [7.756028, 3.012851, 8.813076], [6.344218, 5.376655, 8.079451], [7.756028, 7.696562, 7.436878], [6.344218, 1.618757, 6.789789], [7.756028, 3.913319, 6.170851]]}}, {"cell": "Σ9(221) tilt boundary with one Ru", "site": "in place of one Al, with the grains slid, 10 neighbours at 2.52–2.74 Å and the next at 3.92", "energy_from_the_grain_eV": -0.226, "k_mesh": [6, 6, 2], "energy_eV": -57226.23135538188, "stress_GPa": [[1.1974, -0.0, -0.0], [-0.0, 0.8435, -0.3443], [-0.0, -0.3443, 0.5546]], "total_site_moment_bohr_magnetons": 0.0, "start_made_by": "relaxation in the learned potential PET-OMat", "start_angstrom": {"symbols": ["Al", "Al", "Al", "Al", "Al", "Al", "Al", "Al", "Al", "Al", "Al", "Al", "Al", "Al", "Al", "Al", "Al", "Al", "Al", "Al", "Al", "Al", "Al", "Al", "Al", "Al", "Al", "Al", "Al", "Al", "Al", "Ru", "Al", "Al", "Al", "Al", "Al", "Al", "Al", "Al", "Al", "Al", "Al", "Al", "Al", "Al", "Al", "Al", "Al", "Al", "Al", "Al", "Al", "Al", "Al", "Al", "Al", "Al", "Al", "Al", "Al", "Al", "Al", "Al", "Al", "Al", "Al", "Al", "Al", "Al", "Al", "Al", "Al", "Al", "Al", "Al", "Al", "Al", "Al", "Al", "Al", "Al", "Al", "Al", "Al", "Al", "Al", "Al", "Al", "Al", "Al", "Al", "Al", "Al", "Al", "Al"], "cell": [[8.470856, 0.0, 0.0], [0.0, 8.470856, 0.0], [0.0, -1.976533, 22.169873]], "positions": [[0.697919, 6.746009, 17.473317], [2.109734, 0.544103, 16.747486], [0.699254, 1.866944, 18.729562], [2.109734, 4.294414, 18.287248], [0.704683, -2.486004, 20.039186], [2.109734, -0.029597, 20.373725], [0.704942, 2.30165, 21.363096], [2.109734, 4.579219, 22.014168], [0.706149, 0.486217, 0.429171], [2.109734, 2.809316, 1.072654], [0.715211, 5.12505, 1.949446], [2.109734, 7.478136, 2.464243], [0.694317, 1.45117, 3.047819], [2.109734, 3.662144, 3.961252], [0.753619, 6.105008, 4.804129], [2.109734, 0.080056, 4.959476], [0.698306, 2.959335, 16.130113], [2.109734, 5.309504, 15.519765], [0.702748, -0.839563, 14.754727], [2.109734, 1.545174, 14.132737], [0.700492, 3.91957, 13.48707], [2.109734, 6.221912, 12.763003], [0.703425, 0.15785, 12.118869], [2.109734, 2.536615, 11.48675], [0.704371, 4.840866, 10.707001], [2.109734, 7.22971, 10.134954], [0.690615, 1.196603, 9.470975], [2.109734, 3.434532, 8.667036], [0.74607, 5.874631, 8.02669], [2.109734, 8.316045, 7.589995], [0.746424, 2.097211, 6.404037], [2.109734, 4.432701, 6.335815], [3.52155, 6.746009, 17.473317], [4.930563, 0.54143, 16.747071], [3.520214, 1.866944, 18.729562], [4.932566, 4.294724, 18.290504], [3.514785, -2.486004, 20.039186], [4.930855, -0.036112, 20.347749], [3.514526, 2.30165, 21.363096], [4.923246, 4.584416, 21.977977], [3.513319, 0.486217, 0.429171], [4.934915, 2.795548, 1.020061], [3.504257, 5.12505, 1.949446], [4.919823, 7.482771, 2.418164], [3.525151, 1.45117, 3.047819], [4.969289, 3.68108, 3.717278], [3.465849, 6.105008, 4.804129], [4.930188, 0.03709, 4.980094], [3.521162, 2.959335, 16.130113], [4.932024, 5.307639, 15.52036], [3.51672, -0.839563, 14.754727], [4.930825, 1.541398, 14.141403], [3.518976, 3.91957, 13.48707], [4.925271, 6.229721, 12.796108], [3.516043, 0.15785, 12.118869], [4.933731, 2.525946, 11.506001], [3.515097, 4.840866, 10.707001], [4.924515, 7.203426, 10.180726], [3.528853, 1.196603, 9.470975], [4.96406, 3.413826, 8.801912], [3.473399, 5.874631, 8.02669], [4.91536, 8.189746, 7.592312], [3.473044, 2.097211, 6.404037], [4.868019, 4.37044, 6.272004], [6.345162, 6.745259, 17.473926], [7.759761, 0.54143, 16.747071], [6.345162, 1.8651, 18.716657], [7.757758, 4.294724, 18.290504], [6.345162, -2.485868, 20.04002], [7.759469, -0.036112, 20.347749], [6.345162, 2.306418, 21.328662], [7.767079, 4.584416, 21.977977], [6.345162, 0.475727, 0.422818], [7.755409, 2.795548, 1.020061], [6.345162, 5.158964, 1.833118], [7.770501, 7.482771, 2.418164], [6.345162, 1.401559, 3.032596], [7.721035, 3.68108, 3.717278], [6.345162, 6.066688, 4.633462], [7.760136, 0.03709, 4.980094], [6.345162, 2.958915, 16.130426], [7.758301, 5.307639, 15.52036], [6.345162, -0.838813, 14.758386], [7.759499, 1.541398, 14.141403], [6.345162, 3.918631, 13.497939], [7.765053, 6.229721, 12.796108], [6.345162, 0.154103, 12.129379], [7.756593, 2.525946, 11.506001], [6.345162, 4.86019, 10.78113], [7.765809, 7.203426, 10.180726], [6.345162, 1.120015, 9.475892], [7.726264, 3.413826, 8.801912], [6.345162, 5.826155, 8.100221], [7.774965, 8.189746, 7.592312], [6.345162, 1.993654, 6.550261], [7.822305, 4.37044, 6.272004]]}, "relaxed_by_dft_angstrom": {"symbols": ["Al", "Al", "Al", "Al", "Al", "Al", "Al", "Al", "Al", "Al", "Al", "Al", "Al", "Al", "Al", "Al", "Al", "Al", "Al", "Al", "Al", "Al", "Al", "Al", "Al", "Al", "Al", "Al", "Al", "Al", "Al", "Ru", "Al", "Al", "Al", "Al", "Al", "Al", "Al", "Al", "Al", "Al", "Al", "Al", "Al", "Al", "Al", "Al", "Al", "Al", "Al", "Al", "Al", "Al", "Al", "Al", "Al", "Al", "Al", "Al", "Al", "Al", "Al", "Al", "Al", "Al", "Al", "Al", "Al", "Al", "Al", "Al", "Al", "Al", "Al", "Al", "Al", "Al", "Al", "Al", "Al", "Al", "Al", "Al", "Al", "Al", "Al", "Al", "Al", "Al", "Al", "Al", "Al", "Al", "Al", "Al"], "cell": [[8.470856, 0.0, 0.0], [0.0, 8.470856, 0.0], [0.0, -1.976533, 22.169873]], "positions": [[0.699665, 6.752836, 17.463227], [2.109734, 0.560905, 16.788787], [0.699202, 1.881204, 18.74515], [2.109734, 4.304964, 18.226421], [0.704076, -2.51699, 20.024178], [2.109734, -0.068534, 20.392457], [0.706721, 2.299459, 21.370516], [2.109734, 4.581972, 22.012568], [0.704334, 0.488567, 0.413705], [2.109734, 2.81238, 1.067663], [0.710611, 5.137672, 1.94208], [2.109734, 7.491423, 2.460623], [0.692364, 1.425983, 3.05597], [2.109734, 3.638303, 3.948827], [0.75347, 6.112842, 4.696778], [2.109734, 0.121121, 4.974826], [0.697761, 2.953359, 16.134159], [2.109734, 5.299127, 15.513301], [0.701526, -0.826445, 14.7672], [2.109734, 1.541229, 14.141689], [0.701217, 3.910696, 13.477909], [2.109734, 6.232073, 12.779136], [0.703127, 0.152059, 12.120193], [2.109734, 2.518934, 11.473245], [0.70232, 4.851675, 10.732529], [2.109734, 7.231124, 10.140556], [0.696102, 1.177878, 9.448218], [2.109734, 3.456291, 8.688728], [0.744554, 5.85529, 8.058306], [2.109734, 8.268483, 7.573382], [0.73934, 2.133752, 6.478502], [2.109734, 4.466453, 6.325212], [3.519803, 6.752836, 17.463227], [4.933538, 0.556844, 16.791705], [3.520266, 1.881204, 18.74515], [4.930119, 4.305886, 18.225469], [3.515392, -2.51699, 20.024178], [4.92881, -0.074268, 20.368509], [3.512748, 2.299459, 21.370516], [4.92568, 4.583533, 21.983703], [3.515134, 0.488567, 0.413705], [4.937541, 2.798962, 1.013314], [3.508857, 5.137672, 1.94208], [4.924494, 7.488102, 2.431562], [3.527104, 1.425983, 3.05597], [4.966478, 3.649406, 3.718076], [3.465998, 6.112842, 4.696778], [4.928661, 0.073619, 4.997511], [3.521707, 2.953359, 16.134159], [4.931958, 5.297772, 15.515772], [3.517942, -0.826445, 14.7672], [4.928527, 1.539113, 14.147377], [3.518251, 3.910696, 13.477909], [4.92784, 6.23891, 12.805097], [3.516341, 0.152059, 12.120193], [4.931711, 2.508809, 11.491324], [3.517148, 4.851675, 10.732529], [4.925916, 7.207995, 10.172474], [3.523366, 1.177878, 9.448218], [4.957636, 3.417497, 8.808215], [3.474915, 5.85529, 8.058306], [4.923282, 8.166461, 7.585365], [3.480128, 2.133752, 6.478502], [4.852369, 4.413146, 6.261158], [6.345162, 6.746963, 17.461275], [7.756786, 0.556844, 16.791705], [6.345162, 1.889077, 18.738156], [7.760205, 4.305886, 18.225469], [6.345162, -2.522347, 20.026229], [7.761514, -0.074268, 20.368509], [6.345162, 2.308242, 21.343617], [7.764644, 4.583533, 21.983703], [6.345162, 0.475504, 0.412015], [7.752783, 2.798962, 1.013314], [6.345162, 5.155736, 1.84281], [7.765831, 7.488102, 2.431562], [6.345162, 1.381686, 3.032819], [7.723846, 3.649406, 3.718076], [6.345162, 6.078483, 4.564023], [7.761663, 0.073619, 4.997511], [6.345162, 2.950236, 16.136558], [7.758366, 5.297772, 15.515772], [6.345162, -0.829664, 14.769319], [7.761797, 1.539113, 14.147377], [6.345162, 3.913881, 13.485454], [7.762484, 6.23891, 12.805097], [6.345162, 0.147501, 12.127158], [7.758613, 2.508809, 11.491324], [6.345162, 4.858004, 10.789163], [7.764408, 7.207995, 10.172474], [6.345162, 1.108432, 9.473148], [7.732688, 3.417497, 8.808215], [6.345162, 5.813458, 8.115212], [7.767042, 8.166461, 7.585365], [6.345162, 2.047267, 6.590181], [7.837955, 4.413146, 6.261158]]}}, {"cell": "Σ9(221) tilt boundary with one Ru", "site": "in place of one Al, with the grains slid, 11 neighbours at 2.59–2.76 Å and the next at 3.94", "energy_from_the_grain_eV": -0.152, "k_mesh": [6, 6, 2], "energy_eV": -57226.16314557893, "stress_GPa": [[1.1409, -0.0, -0.0], [-0.0, 0.807, -0.4526], [-0.0, -0.4526, 0.4419]], "total_site_moment_bohr_magnetons": 0.0, "start_made_by": "relaxation in the learned potential PET-OMat", "start_angstrom": {"symbols": ["Al", "Al", "Al", "Al", "Al", "Al", "Al", "Al", "Al", "Al", "Al", "Al", "Al", "Al", "Al", "Al", "Al", "Al", "Al", "Al", "Al", "Al", "Al", "Al", "Al", "Al", "Al", "Al", "Al", "Al", "Al", "Al", "Al", "Al", "Al", "Al", "Al", "Al", "Al", "Al", "Al", "Al", "Al", "Al", "Al", "Al", "Al", "Al", "Al", "Al", "Al", "Al", "Al", "Al", "Al", "Al", "Al", "Al", "Al", "Al", "Al", "Al", "Al", "Al", "Al", "Al", "Al", "Ru", "Al", "Al", "Al", "Al", "Al", "Al", "Al", "Al", "Al", "Al", "Al", "Al", "Al", "Al", "Al", "Al", "Al", "Al", "Al", "Al", "Al", "Al", "Al", "Al", "Al", "Al", "Al", "Al"], "cell": [[8.470856, 0.0, 0.0], [0.0, 8.470856, 0.0], [0.0, -1.976533, 22.169873]], "positions": [[0.641352, 5.903418, 17.300162], [2.065474, -0.152971, 17.209655], [0.642291, 2.947404, 18.449369], [2.035902, 5.063448, 19.440221], [0.666763, -1.065738, 19.686113], [2.106559, 1.355672, 20.187097], [0.64582, 3.659404, 21.209434], [2.142778, 6.00318, 21.937545], [0.710044, 1.85675, 0.123832], [2.106543, 4.122091, 0.851646], [0.688682, 6.600478, 1.792379], [2.103067, 9.11016, 2.218989], [0.688363, 2.290568, 3.939994], [2.09925, 4.717029, 3.456051], [0.695274, 6.013907, 5.462841], [2.110433, -0.185367, 4.751031], [0.717018, 2.02492, 15.981136], [2.110456, 4.403574, 15.484951], [0.700392, -1.604522, 14.796605], [2.109296, 0.659546, 14.04588], [0.706772, 3.065515, 13.386794], [2.112209, 5.425207, 12.807358], [0.700919, -0.701605, 12.040807], [2.114952, 1.680987, 11.412676], [0.699486, 4.035784, 10.746897], [2.11148, 6.376035, 10.081645], [0.698828, 0.30844, 9.408463], [2.110341, 2.645519, 8.718188], [0.69874, 5.005176, 8.068405], [2.110226, 7.384054, 7.450625], [0.697805, 1.251434, 6.699203], [2.108864, 3.602607, 6.069948], [3.521543, 5.898891, 17.325172], [4.977613, -0.152971, 17.209655], [3.521543, 2.966299, 18.434831], [5.007184, 5.063448, 19.440221], [3.521543, -1.037625, 19.702468], [4.936527, 1.355672, 20.187097], [3.521543, 3.672759, 21.241099], [4.900308, 6.00318, 21.937545], [3.521543, 1.896666, 0.132284], [4.936544, 4.122091, 0.851646], [3.521543, 6.609775, 1.921867], [4.94002, 9.11016, 2.218989], [3.521543, 2.301894, 3.93793], [4.943836, 4.717029, 3.456051], [3.521543, 6.010779, 5.456824], [4.932653, -0.185367, 4.751031], [3.521543, 1.951288, 16.023872], [4.932631, 4.403574, 15.484951], [3.521543, -1.602893, 14.795816], [4.93379, 0.659546, 14.04588], [3.521543, 3.069349, 13.426214], [4.930877, 5.425207, 12.807358], [3.521543, -0.704763, 12.049828], [4.928135, 1.680987, 11.412676], [3.521543, 4.033697, 10.753314], [4.931606, 6.376035, 10.081645], [3.521543, 0.30629, 9.404773], [4.932745, 2.645519, 8.718188], [3.521543, 5.0042, 8.068231], [4.93286, 7.384054, 7.450625], [3.521543, 1.252136, 6.696188], [4.934222, 3.602607, 6.069948], [6.401734, 5.903418, 17.300162], [7.756971, 0.359263, 17.582503], [6.400795, 2.947404, 18.449369], [7.756971, 5.069551, 19.363172], [6.376323, -1.065738, 19.686113], [7.756971, 1.291589, 20.270299], [6.397266, 3.659404, 21.209434], [7.756971, 6.013455, 21.77089], [6.333043, 1.85675, 0.123832], [7.756971, 4.087443, 0.853035], [6.354404, 6.600478, 1.792379], [7.756971, 9.073079, 2.167112], [6.354723, 2.290568, 3.939994], [7.756971, 4.730853, 3.444049], [6.347812, 6.013907, 5.462841], [7.756971, -0.179215, 4.738124], [6.326068, 2.02492, 15.981136], [7.756971, 4.428162, 15.36121], [6.342694, -1.604522, 14.796605], [7.756971, 0.658947, 14.049271], [6.336314, 3.065515, 13.386794], [7.756971, 5.437591, 12.77186], [6.342167, -0.701605, 12.040807], [7.756971, 1.678256, 11.41585], [6.3436, 4.035784, 10.746897], [7.756971, 6.380148, 10.071751], [6.344258, 0.30844, 9.408463], [7.756971, 2.647082, 8.721618], [6.344346, 5.005176, 8.068405], [7.756971, 7.38888, 7.448575], [6.345281, 1.251434, 6.699203], [7.756971, 3.603989, 6.073253]]}, "relaxed_by_dft_angstrom": {"symbols": ["Al", "Al", "Al", "Al", "Al", "Al", "Al", "Al", "Al", "Al", "Al", "Al", "Al", "Al", "Al", "Al", "Al", "Al", "Al", "Al", "Al", "Al", "Al", "Al", "Al", "Al", "Al", "Al", "Al", "Al", "Al", "Al", "Al", "Al", "Al", "Al", "Al", "Al", "Al", "Al", "Al", "Al", "Al", "Al", "Al", "Al", "Al", "Al", "Al", "Al", "Al", "Al", "Al", "Al", "Al", "Al", "Al", "Al", "Al", "Al", "Al", "Al", "Al", "Al", "Al", "Al", "Al", "Ru", "Al", "Al", "Al", "Al", "Al", "Al", "Al", "Al", "Al", "Al", "Al", "Al", "Al", "Al", "Al", "Al", "Al", "Al", "Al", "Al", "Al", "Al", "Al", "Al", "Al", "Al", "Al", "Al"], "cell": [[8.470856, 0.0, 0.0], [0.0, 8.470856, 0.0], [0.0, -1.976533, 22.169873]], "positions": [[0.643139, 5.920488, 17.289384], [2.077231, -0.155498, 17.198531], [0.638323, 2.952771, 18.484132], [2.04131, 5.076171, 19.395414], [0.670947, -1.069927, 19.680201], [2.104769, 1.348981, 20.228941], [0.645678, 3.660253, 21.211318], [2.137311, 6.016744, 21.902156], [0.70405, 1.853266, 0.145467], [2.100543, 4.134441, 0.844334], [0.691752, 6.606864, 1.780163], [2.104457, 9.095875, 2.221321], [0.690849, 2.260699, 3.990154], [2.100516, 4.662305, 3.44949], [0.695618, 5.992009, 5.407871], [2.110207, -0.186785, 4.773323], [0.713039, 2.047889, 15.994564], [2.105114, 4.401998, 15.466222], [0.693904, -1.587187, 14.783271], [2.109516, 0.683116, 14.067393], [0.704289, 3.067519, 13.378831], [2.109278, 5.437291, 12.798062], [0.702418, -0.687031, 12.05629], [2.11416, 1.672104, 11.412018], [0.699198, 4.046378, 10.747224], [2.112099, 6.387512, 10.086564], [0.696993, 0.297956, 9.400714], [2.106815, 2.647098, 8.734069], [0.699328, 5.006646, 8.063126], [2.109714, 7.366546, 7.441925], [0.697427, 1.261793, 6.71153], [2.110267, 3.602393, 6.066916], [3.521543, 5.898195, 17.305396], [4.965855, -0.155498, 17.198531], [3.521543, 2.961106, 18.468716], [5.001777, 5.076171, 19.395414], [3.521543, -1.026355, 19.680029], [4.938317, 1.348981, 20.228941], [3.521543, 3.673617, 21.247606], [4.905775, 6.016744, 21.902156], [3.521543, 1.904445, 0.15565], [4.942543, 4.134441, 0.844334], [3.521543, 6.61091, 1.892422], [4.938629, 9.095875, 2.221321], [3.521543, 2.26149, 3.992211], [4.94257, 4.662305, 3.44949], [3.521543, 5.990074, 5.406019], [4.93288, -0.186785, 4.773323], [3.521543, 1.994853, 16.023493], [4.937972, 4.401998, 15.466222], [3.521543, -1.585542, 14.787004], [4.93357, 0.683116, 14.067393], [3.521543, 3.072193, 13.403997], [4.933809, 5.437291, 12.798062], [3.521543, -0.692195, 12.066425], [4.928926, 1.672104, 11.412018], [3.521543, 4.045951, 10.750658], [4.930987, 6.387512, 10.086564], [3.521543, 0.29382, 9.400189], [4.936271, 2.647098, 8.734069], [3.521543, 5.007952, 8.06227], [4.933372, 7.366546, 7.441925], [3.521543, 1.263941, 6.710585], [4.932819, 3.602393, 6.066916], [6.399947, 5.920488, 17.289384], [7.756971, 0.340303, 17.607843], [6.404763, 2.952771, 18.484132], [7.756971, 5.086055, 19.337425], [6.372139, -1.069927, 19.680201], [7.756971, 1.260555, 20.277845], [6.397408, 3.660253, 21.211318], [7.756971, 6.003144, 21.759681], [6.339036, 1.853266, 0.145467], [7.756971, 4.102273, 0.830721], [6.351334, 6.606864, 1.780163], [7.756971, 9.054399, 2.180387], [6.352237, 2.260699, 3.990154], [7.756971, 4.681019, 3.427034], [6.347468, 5.992009, 5.407871], [7.756971, -0.176371, 4.764812], [6.330047, 2.047889, 15.994564], [7.756971, 4.419662, 15.364151], [6.349182, -1.587187, 14.783271], [7.756971, 0.685307, 14.073576], [6.338797, 3.067519, 13.378831], [7.756971, 5.44305, 12.771701], [6.340668, -0.687031, 12.05629], [7.756971, 1.672256, 11.41504], [6.343888, 4.046378, 10.747224], [7.756971, 6.392185, 10.075934], [6.346093, 0.297956, 9.400714], [7.756971, 2.647245, 8.735387], [6.343758, 5.006646, 8.063126], [7.756971, 7.369814, 7.439424], [6.345659, 1.261793, 6.71153], [7.756971, 3.605319, 6.069696]]}}, {"cell": "Σ9(221) tilt boundary with one Ru", "site": "interstitial, with like sites only 2.82 Å apart, 10 neighbours at 2.43–2.82 Å and the next at 3.96", "energy_from_the_grain_eV": 0.119, "k_mesh": [6, 6, 2], "energy_eV": -57766.306249257665, "stress_GPa": [[0.4961, -0.2969, 0.0056], [-0.2969, -0.032, -0.0341], [0.0056, -0.0341, -0.6006]], "total_site_moment_bohr_magnetons": 0.0, "start_made_by": "relaxation in the learned potential PET-OMat", "start_angstrom": {"symbols": ["Al", "Al", "Al", "Al", "Al", "Al", "Al", "Al", "Al", "Al", "Al", "Al", "Al", "Al", "Al", "Al", "Al", "Al", "Al", "Al", "Al", "Al", "Al", "Al", "Al", "Al", "Al", "Al", "Al", "Al", "Al", "Al", "Al", "Al", "Al", "Al", "Al", "Al", "Al", "Al", "Al", "Al", "Al", "Al", "Al", "Al", "Al", "Al", "Al", "Al", "Al", "Al", "Al", "Al", "Al", "Al", "Al", "Al", "Al", "Al", "Al", "Al", "Al", "Al", "Al", "Al", "Al", "Al", "Al", "Al", "Al", "Al", "Al", "Al", "Al", "Al", "Al", "Al", "Al", "Al", "Al", "Al", "Al", "Al", "Al", "Al", "Al", "Al", "Al", "Al", "Al", "Al", "Al", "Al", "Al", "Al", "Ru"], "cell": [[8.470856, 0.0, 0.0], [0.0, 8.470856, 0.0], [0.0, -1.976533, 22.169873]], "positions": [[0.712983, 6.105842, 17.304201], [2.126126, 0.083611, 17.162618], [0.712969, 2.193265, 18.532973], [2.123872, 4.574658, 19.160883], [0.703677, -1.377254, 19.796556], [2.127574, 0.879358, 20.476341], [0.70212, 3.178002, 21.093571], [2.123179, 5.645496, 21.721591], [0.666724, 1.482973, 0.321209], [2.120484, 3.685553, 1.014299], [0.618077, 6.073317, 1.336897], [2.188661, 8.842273, 2.209504], [0.646857, 2.418193, 3.491598], [2.138772, 4.628557, 3.545831], [0.628427, 6.045516, 5.778045], [2.189425, 0.371304, 4.872196], [0.705151, 2.325506, 15.938374], [2.118495, 4.681355, 15.400218], [0.704711, -1.344342, 14.791532], [2.121279, 0.918215, 14.073298], [0.706401, 3.306411, 13.371143], [2.120013, 5.668051, 12.791873], [0.707668, -0.473394, 12.069163], [2.119643, 1.887743, 11.425259], [0.707037, 4.244455, 10.790427], [2.125657, 6.584087, 10.097428], [0.701371, 0.506537, 9.432313], [2.129543, 2.846064, 8.772364], [0.705085, 5.138783, 8.187821], [2.126158, 7.587762, 7.504754], [0.671326, 1.463351, 6.783402], [2.128781, 3.659634, 6.064411], [3.532431, 6.101937, 17.289791], [4.943673, 0.087926, 17.182744], [3.537345, 2.23729, 18.590623], [4.944248, 4.581951, 19.159853], [3.535515, -1.378567, 19.767097], [4.957187, 0.888743, 20.471151], [3.50837, 3.263826, 21.300767], [4.927537, 5.625622, 21.726562], [3.585797, 1.469285, 0.269294], [4.910487, 3.739277, 1.045925], [3.386619, 6.350718, 1.868662], [5.04095, 8.5951, 2.219259], [3.632101, 2.344083, 3.539919], [5.02214, 4.748814, 3.548388], [3.388908, 6.349541, 5.251691], [5.052542, 0.10985, 4.860212], [3.528209, 2.324942, 15.968328], [4.941986, 4.676404, 15.403352], [3.528084, -1.345032, 14.790089], [4.938208, 0.919377, 14.077805], [3.530095, 3.310761, 13.364678], [4.939804, 5.668584, 12.791144], [3.528756, -0.472573, 12.08026], [4.941858, 1.892274, 11.430153], [3.530617, 4.263264, 10.742056], [4.939683, 6.580928, 10.098324], [3.531577, 0.497787, 9.45727], [4.953733, 2.859316, 8.778583], [3.511074, 5.203111, 7.982299], [4.917793, 7.565599, 7.494296], [3.587252, 1.452424, 6.828856], [4.918118, 3.71628, 6.041576], [6.354236, 6.107999, 17.293681], [7.767077, 0.082893, 17.143444], [6.355854, 2.22404, 18.560196], [7.76553, 4.568092, 19.136715], [6.351316, -1.38197, 19.781328], [7.76002, 0.883049, 20.479062], [6.332066, 3.209903, 21.198059], [7.739841, 5.612163, 21.701221], [6.381306, 1.474739, 0.340414], [7.721165, 3.726904, 1.12387], [6.20202, 6.184541, 1.551958], [7.880164, 8.394545, 2.225623], [6.437571, 2.247019, 3.542168], [7.809799, 5.102075, 3.545851], [6.212915, 6.167317, 5.567443], [7.893516, -0.092007, 4.864773], [6.35292, 2.322106, 15.951219], [7.765649, 4.682155, 15.405023], [6.348994, -1.344093, 14.789487], [7.763604, 0.916145, 14.069677], [6.352324, 3.310231, 13.366945], [7.764909, 5.670547, 12.797709], [6.348125, -0.469962, 12.076482], [7.765306, 1.886842, 11.424668], [6.352767, 4.258912, 10.766461], [7.760137, 6.584587, 10.116888], [6.342079, 0.50341, 9.442827], [7.758693, 2.850678, 8.769672], [6.33642, 5.163423, 8.082993], [7.736453, 7.554354, 7.527096], [6.381752, 1.452525, 6.75947], [7.727788, 3.690903, 5.952852], [1.275877, 6.935724, 3.538818]]}, "relaxed_by_dft_angstrom": {"symbols": ["Al", "Al", "Al", "Al", "Al", "Al", "Al", "Al", "Al", "Al", "Al", "Al", "Al", "Al", "Al", "Al", "Al", "Al", "Al", "Al", "Al", "Al", "Al", "Al", "Al", "Al", "Al", "Al", "Al", "Al", "Al", "Al", "Al", "Al", "Al", "Al", "Al", "Al", "Al", "Al", "Al", "Al", "Al", "Al", "Al", "Al", "Al", "Al", "Al", "Al", "Al", "Al", "Al", "Al", "Al", "Al", "Al", "Al", "Al", "Al", "Al", "Al", "Al", "Al", "Al", "Al", "Al", "Al", "Al", "Al", "Al", "Al", "Al", "Al", "Al", "Al", "Al", "Al", "Al", "Al", "Al", "Al", "Al", "Al", "Al", "Al", "Al", "Al", "Al", "Al", "Al", "Al", "Al", "Al", "Al", "Al", "Ru"], "cell": [[8.470856, 0.0, 0.0], [0.0, 8.470856, 0.0], [0.0, -1.976533, 22.169873]], "positions": [[0.715241, 6.089571, 17.292266], [2.127562, 0.063737, 17.126438], [0.708608, 2.172891, 18.552594], [2.123096, 4.571907, 19.127792], [0.705461, -1.372518, 19.764722], [2.131492, 0.870123, 20.486713], [0.70182, 3.185287, 21.111352], [2.120919, 5.635678, 21.702293], [0.676948, 1.47243, 0.31281], [2.12149, 3.692949, 1.013327], [0.603285, 6.092917, 1.362947], [2.192467, 8.834481, 2.214492], [0.659589, 2.405832, 3.552881], [2.13411, 4.628828, 3.537969], [0.616617, 6.049486, 5.708259], [2.201437, 0.345184, 4.884197], [0.71182, 2.355213, 15.956868], [2.124308, 4.690851, 15.392558], [0.707417, -1.332291, 14.793027], [2.119906, 0.932187, 14.098567], [0.709418, 3.306693, 13.374549], [2.12112, 5.675784, 12.792964], [0.708831, -0.464356, 12.08837], [2.119564, 1.884085, 11.432445], [0.702587, 4.251472, 10.79008], [2.122557, 6.590409, 10.103532], [0.703101, 0.499723, 9.440674], [2.129794, 2.845549, 8.78508], [0.706153, 5.146942, 8.168028], [2.119537, 7.576921, 7.500278], [0.682953, 1.468813, 6.791606], [2.127846, 3.682606, 6.06581], [3.535572, 6.091915, 17.28623], [4.945855, 0.070029, 17.155431], [3.532559, 2.216467, 18.592178], [4.942661, 4.579677, 19.133143], [3.536824, -1.378383, 19.757747], [4.954125, 0.880415, 20.483565], [3.512194, 3.244438, 21.286114], [4.919894, 5.610593, 21.718948], [3.580127, 1.46826, 0.279188], [4.917479, 3.723344, 1.052402], [3.376472, 6.341493, 1.821865], [5.02728, 8.593723, 2.224129], [3.636451, 2.344023, 3.567688], [5.005657, 4.760137, 3.538268], [3.38605, 6.311935, 5.262358], [5.038268, 0.102674, 4.866101], [3.533302, 2.34719, 15.974105], [4.943861, 4.68636, 15.393302], [3.532578, -1.331748, 14.79738], [4.940211, 0.932015, 14.098165], [3.532261, 3.311845, 13.368167], [4.944157, 5.678452, 12.788235], [3.528979, -0.46264, 12.096289], [4.942942, 1.891515, 11.433393], [3.529035, 4.267535, 10.75191], [4.936242, 6.590957, 10.099391], [3.53224, 0.495224, 9.447424], [4.951986, 2.859926, 8.786943], [3.515976, 5.195962, 8.007604], [4.913444, 7.5516, 7.483636], [3.579694, 1.468964, 6.826102], [4.92282, 3.717002, 6.033514], [6.35676, 6.095385, 17.288503], [7.769707, 0.064413, 17.121201], [6.356639, 2.208849, 18.578965], [7.765513, 4.571759, 19.110661], [6.352283, -1.381389, 19.76618], [7.761369, 0.86772, 20.495115], [6.331078, 3.207869, 21.206542], [7.740943, 5.607876, 21.689795], [6.374098, 1.457137, 0.342643], [7.723462, 3.719077, 1.099488], [6.216735, 6.196137, 1.562099], [7.874687, 8.424912, 2.227861], [6.428514, 2.272435, 3.584204], [7.806764, 5.038154, 3.532399], [6.237963, 6.161901, 5.512981], [7.889196, -0.06142, 4.864404], [6.358187, 2.346603, 15.964889], [7.768872, 4.689433, 15.395445], [6.350112, -1.332958, 14.79652], [7.766951, 0.931627, 14.09434], [6.357631, 3.310456, 13.367658], [7.766377, 5.678057, 12.795416], [6.351539, -0.458873, 12.091716], [7.763358, 1.886692, 11.429971], [6.35456, 4.266546, 10.763631], [7.760937, 6.593517, 10.116711], [6.343784, 0.496031, 9.438886], [7.763514, 2.847433, 8.777788], [6.337368, 5.167523, 8.077272], [7.735548, 7.547445, 7.514971], [6.372938, 1.452519, 6.765163], [7.727869, 3.698969, 5.978823], [1.249632, 6.957391, 3.538549]]}}, {"cell": "clean Σ5(100) twist boundary", "dft_version": "0.2.0", "k_mesh": [6, 6, 3], "energy_eV": -54036.166328164334, "stress_GPa": [[-0.0822, -0.0, -0.0], [-0.0, -0.0822, -0.0], [-0.0, -0.0, 0.0607]], "total_site_moment_bohr_magnetons": 0.0, "start_made_by": "relaxation in the learned potential PET-OMat", "start_angstrom": {"symbols": ["Al", "Al", "Al", "Al", "Al", "Al", "Al", "Al", "Al", "Al", "Al", "Al", "Al", "Al", "Al", "Al", "Al", "Al", "Al", "Al", "Al", "Al", "Al", "Al", "Al", "Al", "Al", "Al", "Al", "Al", "Al", "Al", "Al", "Al", "Al", "Al", "Al", "Al", "Al", "Al", "Al", "Al", "Al", "Al", "Al", "Al", "Al", "Al", "Al", "Al", "Al", "Al", "Al", "Al", "Al", "Al", "Al", "Al", "Al", "Al", "Al", "Al", "Al", "Al", "Al", "Al", "Al", "Al", "Al", "Al", "Al", "Al", "Al", "Al", "Al", "Al", "Al", "Al", "Al", "Al", "Al", "Al", "Al", "Al", "Al", "Al", "Al", "Al", "Al", "Al", "Al", "Al", "Al", "Al", "Al", "Al", "Al", "Al", "Al", "Al"], "cell": [[8.470856, -2.823619, 0.0], [2.823619, 8.470856, 0.0], [0.0, 0.0, 20.58118]], "positions": [[8.517348, 2.844556, 16.66995], [2.781932, 2.82742, 16.66995], [2.834589, 5.615518, 16.66995], [8.473259, -2.81125, 16.311256], [8.464691, 0.056458, 16.66995], [9.920621, 4.264508, 18.564726], [4.254542, 4.212245, 18.564726], [7.044739, 1.459731, 18.564726], [1.37866, 1.407468, 18.564726], [9.885069, 1.424179, 18.669781], [8.473259, -2.81125, 0.010575], [8.441166, 0.01329, 0.010575], [8.47418, 2.868081, 0.010575], [2.8251, 2.803895, 0.010575], [2.858114, 5.658686, 0.010575], [1.37866, 1.407468, 2.037605], [9.885069, 1.424179, 1.93255], [9.920621, 4.264508, 2.037605], [4.254542, 4.212245, 2.037605], [7.044739, 1.459731, 2.037605], [2.781932, 2.82742, 3.932381], [2.834589, 5.615518, 3.932381], [5.64964, 2.835988, 4.291075], [8.464691, 0.056458, 3.932381], [8.517348, 2.844556, 3.932381], [3.141691, 6.536823, 14.222971], [8.15759, -0.864847, 14.222971], [7.596043, 3.151658, 14.222971], [9.885069, 1.424179, 14.581665], [3.703238, 2.520319, 14.222971], [7.943236, 1.160232, 12.328196], [1.678159, 2.305965, 12.328196], [9.621122, 3.366012, 12.328196], [3.356045, 4.511744, 12.328196], [5.64964, 2.835988, 12.22314], [9.885069, 1.424179, 10.301166], [3.654588, 2.527399, 10.301166], [3.13461, 6.488174, 10.301166], [8.16467, -0.816198, 10.301166], [7.644692, 3.144577, 10.301166], [3.356045, 4.511744, 8.274135], [8.473259, -2.81125, 8.379191], [7.943236, 1.160232, 8.274135], [1.678159, 2.305965, 8.274135], [9.621122, 3.366012, 8.274135], [8.15759, -0.864847, 6.37936], [7.596043, 3.151658, 6.37936], [9.885069, 1.424179, 6.020666], [3.703238, 2.520319, 6.37936], [3.141691, 6.536823, 6.37936], [2.870111, 0.020937, 16.66995], [8.42917, 5.651039, 16.66995], [5.658208, -0.03172, 16.66995], [5.64964, 2.835988, 16.311256], [5.641073, 5.703696, 16.66995], [4.273384, 1.44089, 18.564726], [7.078161, -1.434993, 18.564726], [4.22112, 7.106969, 18.564726], [7.025897, 4.231086, 18.564726], [4.237831, -1.39944, 18.669781], [5.64964, 2.835988, 0.010575], [5.617548, 5.660528, 0.010575], [2.826943, 0.044462, 0.010575], [8.472338, 5.627514, 0.010575], [5.681733, 0.011448, 0.010575], [7.025897, 4.231086, 2.037605], [4.237831, -1.39944, 1.93255], [4.273384, 1.44089, 2.037605], [7.078161, -1.434993, 2.037605], [4.22112, 7.106969, 2.037605], [8.42917, 5.651039, 3.932381], [5.658208, -0.03172, 3.932381], [0.002403, 0.012369, 4.291075], [5.641073, 5.703696, 3.932381], [2.870111, 0.020937, 3.932381], [5.96531, 0.889586, 14.222971], [5.333971, 4.782391, 14.222971], [1.948805, 0.328039, 14.222971], [4.237831, -1.39944, 14.581665], [9.350475, 5.343937, 14.222971], [5.119617, 6.80747, 12.328196], [7.325396, 5.129583, 12.328196], [3.973885, 0.542393, 12.328196], [6.179664, -1.135494, 12.328196], [0.002403, 0.012369, 12.22314], [4.237831, -1.39944, 10.301166], [9.301826, 5.351018, 10.301166], [5.958229, 0.840936, 10.301166], [5.341052, 4.83104, 10.301166], [1.997455, 0.320958, 10.301166], [6.179664, -1.135494, 8.274135], [5.64964, 2.835988, 8.379191], [5.119617, 6.80747, 8.274135], [7.325396, 5.129583, 8.274135], [3.973885, 0.542393, 8.274135], [5.333971, 4.782391, 6.37936], [1.948805, 0.328039, 6.37936], [4.237831, -1.39944, 6.020666], [9.350475, 5.343937, 6.37936], [5.96531, 0.889586, 6.37936]]}, "relaxed_by_dft_angstrom": {"symbols": ["Al", "Al", "Al", "Al", "Al", "Al", "Al", "Al", "Al", "Al", "Al", "Al", "Al", "Al", "Al", "Al", "Al", "Al", "Al", "Al", "Al", "Al", "Al", "Al", "Al", "Al", "Al", "Al", "Al", "Al", "Al", "Al", "Al", "Al", "Al", "Al", "Al", "Al", "Al", "Al", "Al", "Al", "Al", "Al", "Al", "Al", "Al", "Al", "Al", "Al", "Al", "Al", "Al", "Al", "Al", "Al", "Al", "Al", "Al", "Al", "Al", "Al", "Al", "Al", "Al", "Al", "Al", "Al", "Al", "Al", "Al", "Al", "Al", "Al", "Al", "Al", "Al", "Al", "Al", "Al", "Al", "Al", "Al", "Al", "Al", "Al", "Al", "Al", "Al", "Al", "Al", "Al", "Al", "Al", "Al", "Al", "Al", "Al", "Al", "Al"], "cell": [[8.470856, -2.823619, 0.0], [2.823619, 8.470856, 0.0], [0.0, 0.0, 20.58118]], "positions": [[8.516892, 2.835387, 16.662314], [2.782389, 2.836589, 16.662314], [2.825421, 5.615974, 16.662314], [8.473259, -2.811249, 16.359196], [8.47386, 0.056002, 16.662314], [9.909725, 4.260943, 18.573908], [4.250977, 4.223141, 18.573908], [7.048304, 1.448835, 18.573908], [1.389556, 1.411033, 18.573908], [9.885068, 1.424179, 18.658242], [8.473259, -2.811249, 0.010576], [8.453695, 0.012795, 0.010576], [8.473685, 2.855552, 0.010576], [2.825596, 2.816424, 0.010576], [2.845586, 5.659181, 0.010576], [1.389556, 1.411033, 2.028423], [9.885068, 1.424179, 1.944089], [9.909725, 4.260943, 2.028423], [4.250977, 4.223141, 2.028423], [7.048304, 1.448835, 2.028423], [2.782389, 2.836589, 3.940017], [2.825421, 5.615974, 3.940017], [5.64964, 2.835988, 4.243135], [8.47386, 0.056002, 3.940017], [8.516892, 2.835387, 3.940017], [3.134082, 6.541959, 14.230607], [8.165199, -0.869983, 14.230607], [7.590907, 3.144048, 14.230607], [9.885068, 1.424179, 14.533725], [3.708374, 2.527928, 14.230607], [7.933846, 1.153654, 12.319013], [1.684737, 2.296575, 12.319013], [9.614544, 3.375401, 12.319013], [3.365435, 4.518322, 12.319013], [5.64964, 2.835988, 12.234679], [9.885068, 1.424179, 10.301166], [3.66171, 2.53772, 10.301166], [3.12429, 6.495295, 10.301166], [8.174991, -0.823319, 10.301166], [7.637571, 3.134256, 10.301166], [3.365435, 4.518322, 8.283318], [8.473259, -2.811249, 8.367652], [7.933846, 1.153654, 8.283318], [1.684737, 2.296575, 8.283318], [9.614544, 3.375401, 8.283318], [8.165199, -0.869983, 6.371724], [7.590907, 3.144048, 6.371724], [9.885068, 1.424179, 6.068606], [3.708374, 2.527928, 6.371724], [3.134082, 6.541959, 6.371724], [2.869654, 0.011768, 16.662314], [8.429627, 5.660208, 16.662314], [5.649039, -0.031263, 16.662314], [5.64964, 2.835988, 16.359196], [5.650242, 5.703239, 16.662314], [4.262487, 1.437325, 18.573908], [7.074596, -1.424096, 18.573908], [4.224685, 7.096072, 18.573908], [7.036793, 4.234651, 18.573908], [4.237831, -1.39944, 18.658242], [5.64964, 2.835988, 0.010576], [5.630077, 5.660033, 0.010576], [2.826447, 0.031933, 0.010576], [8.472833, 5.640043, 0.010576], [5.669204, 0.011943, 0.010576], [7.036793, 4.234651, 2.028423], [4.237831, -1.39944, 1.944089], [4.262487, 1.437325, 2.028423], [7.074596, -1.424096, 2.028423], [4.224685, 7.096072, 2.028423], [8.429627, 5.660208, 3.940017], [5.649039, -0.031263, 3.940017], [0.002403, 0.01237, 4.243135], [5.650242, 5.703239, 3.940017], [2.869654, 0.011768, 3.940017], [5.957701, 0.894722, 14.230607], [5.34158, 4.777254, 14.230607], [1.943669, 0.32043, 14.230607], [4.237831, -1.39944, 14.533725], [9.355611, 5.351546, 14.230607], [5.110227, 6.800892, 12.319013], [7.331974, 5.120194, 12.319013], [3.967307, 0.551783, 12.319013], [6.189053, -1.128916, 12.319013], [0.002403, 0.01237, 12.234679], [4.237831, -1.39944, 10.301166], [9.308947, 5.361338, 10.301166], [5.947909, 0.848057, 10.301166], [5.351372, 4.823919, 10.301166], [1.990334, 0.310638, 10.301166], [6.189053, -1.128916, 8.283318], [5.64964, 2.835988, 8.367652], [5.110227, 6.800892, 8.283318], [7.331974, 5.120194, 8.283318], [3.967307, 0.551783, 8.283318], [5.34158, 4.777254, 6.371724], [1.943669, 0.32043, 6.371724], [4.237831, -1.39944, 6.068606], [9.355611, 5.351546, 6.371724], [5.957701, 0.894722, 6.371724]]}}, {"cell": "Σ5(100) twist boundary with one Ru", "site": "in place of one Al, 0.5 Å from site 1, with like sites only 2.62 Å apart, 9 neighbours at 2.52–2.63 Å and the next at 3.61", "energy_from_the_grain_eV": -0.212, "k_mesh": [6, 6, 3], "energy_eV": -59388.447163948156, "stress_GPa": [[0.3217, 0.0096, -0.4713], [0.0096, 0.261, 0.2046], [-0.4713, 0.2046, 0.3815]], "total_site_moment_bohr_magnetons": 0.0, "start_made_by": "relaxation in the learned potential PET-OMat", "start_angstrom": {"symbols": ["Al", "Al", "Al", "Al", "Al", "Al", "Al", "Al", "Al", "Al", "Al", "Al", "Al", "Al", "Al", "Al", "Al", "Al", "Al", "Al", "Al", "Al", "Al", "Al", "Al", "Al", "Al", "Al", "Al", "Al", "Al", "Al", "Al", "Al", "Al", "Al", "Al", "Al", "Al", "Al", "Al", "Al", "Al", "Al", "Al", "Al", "Ru", "Al", "Al", "Al", "Al", "Al", "Al", "Al", "Al", "Al", "Al", "Al", "Al", "Al", "Al", "Al", "Al", "Al", "Al", "Al", "Al", "Al", "Al", "Al", "Al", "Al", "Al", "Al", "Al", "Al", "Al", "Al", "Al", "Al", "Al", "Al", "Al", "Al", "Al", "Al", "Al", "Al", "Al", "Al", "Al", "Al", "Al", "Al", "Al", "Al", "Al", "Al", "Al", "Al"], "cell": [[8.470856, -2.823619, 0.0], [2.823619, 8.470856, 0.0], [0.0, 0.0, 20.58118]], "positions": [[8.392001, 2.888077, 16.697045], [2.669391, 2.88506, 16.646584], [2.65548, 5.684472, 16.69977], [8.427799, -2.757141, 16.396374], [8.30405, 0.120491, 16.606334], [9.74184, 4.335517, 18.605974], [4.089266, 4.29704, 18.579008], [6.888753, 1.514768, 18.598015], [1.227621, 1.490543, 18.568804], [9.707699, 1.471069, 18.659526], [8.280725, -2.739729, 0.027482], [8.265697, 0.089128, 0.025205], [8.277192, 2.931521, 0.036644], [2.619501, 2.911615, 0.033711], [2.626208, 5.732335, 0.024276], [1.190727, 1.509431, 2.035496], [9.621584, 1.522132, 2.031138], [9.635857, 4.324735, 2.080861], [3.990865, 4.339362, 2.032403], [6.872104, 1.568947, 2.071222], [2.495381, 2.911128, 4.015128], [2.510655, 5.717351, 3.955011], [5.302443, 2.925881, 3.99133], [8.215844, 0.128951, 4.002499], [8.128838, 3.007404, 4.364674], [3.313185, 6.470407, 14.284723], [8.339709, -0.940277, 14.19968], [7.705805, 3.08297, 14.200801], [9.966822, 1.42254, 14.506918], [3.808055, 2.473866, 14.263895], [8.095313, 1.070168, 12.320004], [1.851079, 2.218125, 12.277055], [9.795478, 3.325819, 12.354928], [3.53284, 4.45817, 12.324274], [5.783168, 2.747217, 12.25036], [10.093134, 1.362537, 10.325285], [3.843199, 2.474916, 10.266325], [3.356201, 6.406945, 10.285921], [8.362473, -0.942943, 10.275105], [7.836322, 3.054114, 10.356377], [3.675283, 4.437126, 8.177889], [8.630943, -2.942709, 8.291847], [8.134427, 1.003417, 8.343176], [1.895281, 2.254856, 8.256493], [9.925485, 3.287782, 8.340817], [8.356077, -1.028181, 6.35185], [7.914303, 3.033829, 6.87658], [9.882385, 1.504728, 6.164346], [3.859855, 2.467938, 6.271194], [3.514654, 6.386612, 6.263145], [2.752467, 0.062319, 16.697493], [8.319473, 5.707653, 16.646725], [5.48443, 0.03858, 16.704351], [5.595324, 2.887588, 16.392083], [5.485207, 5.764857, 16.616976], [4.099055, 1.519121, 18.607389], [6.919146, -1.352415, 18.576868], [4.062546, 7.155832, 18.590611], [6.877593, 4.313854, 18.574759], [4.071716, -1.354234, 18.662021], [5.475009, 2.927741, 0.029794], [5.437793, 5.721967, 0.027994], [2.624115, 0.097583, 0.00157], [8.281653, 5.718417, 0.029116], [5.474595, 0.087302, 0.033458], [6.843928, 4.326993, 2.105908], [4.000792, -1.350019, 1.960708], [4.026019, 1.514525, 1.977494], [6.87402, -1.32701, 2.030712], [3.984953, 7.169559, 2.027735], [8.240052, 5.821747, 3.953261], [5.410907, 0.104968, 3.913636], [-0.136916, 0.076831, 4.156755], [5.353155, 5.790652, 4.026288], [2.678139, 0.072905, 3.909347], [6.115926, 0.821545, 14.285311], [5.507278, 4.717028, 14.211474], [2.068569, 0.257277, 14.201727], [4.320874, -1.398429, 14.503901], [9.474975, 5.300962, 14.278772], [5.282466, 6.737295, 12.294147], [7.502873, 5.08065, 12.323367], [4.126615, 0.507648, 12.31133], [6.356515, -1.182912, 12.323873], [0.170286, -0.089409, 12.233112], [4.43474, -1.430879, 10.285054], [9.502106, 5.309373, 10.322271], [6.142911, 0.767742, 10.29633], [5.564556, 4.718358, 10.298883], [2.174461, 0.224214, 10.223896], [6.383009, -1.184274, 8.15689], [5.865761, 2.734024, 8.33925], [5.376396, 6.670392, 8.242955], [7.598684, 5.059649, 8.349441], [4.224256, 0.535261, 8.211632], [5.916981, 4.506714, 6.228854], [2.119363, 0.243586, 6.422561], [4.409297, -1.326949, 6.128625], [9.427127, 5.046952, 6.222902], [6.420009, 1.097345, 6.121762]]}, "relaxed_by_dft_angstrom": {"symbols": ["Al", "Al", "Al", "Al", "Al", "Al", "Al", "Al", "Al", "Al", "Al", "Al", "Al", "Al", "Al", "Al", "Al", "Al", "Al", "Al", "Al", "Al", "Al", "Al", "Al", "Al", "Al", "Al", "Al", "Al", "Al", "Al", "Al", "Al", "Al", "Al", "Al", "Al", "Al", "Al", "Al", "Al", "Al", "Al", "Al", "Al", "Ru", "Al", "Al", "Al", "Al", "Al", "Al", "Al", "Al", "Al", "Al", "Al", "Al", "Al", "Al", "Al", "Al", "Al", "Al", "Al", "Al", "Al", "Al", "Al", "Al", "Al", "Al", "Al", "Al", "Al", "Al", "Al", "Al", "Al", "Al", "Al", "Al", "Al", "Al", "Al", "Al", "Al", "Al", "Al", "Al", "Al", "Al", "Al", "Al", "Al", "Al", "Al", "Al", "Al"], "cell": [[8.470856, -2.823619, 0.0], [2.823619, 8.470856, 0.0], [0.0, 0.0, 20.58118]], "positions": [[8.37014, 2.889636, 16.714388], [2.655068, 2.881443, 16.64235], [2.64536, 5.680776, 16.690107], [8.378598, -2.75906, 16.404041], [8.286448, 0.130106, 16.611751], [9.740966, 4.331957, 18.602314], [4.084253, 4.292565, 18.569497], [6.875, 1.51355, 18.599233], [1.21576, 1.492483, 18.575151], [9.708197, 1.4732, 18.65973], [8.284338, -2.737342, 0.026143], [8.267449, 0.092317, 0.027315], [8.285212, 2.930789, 0.034514], [2.631196, 2.904865, 0.025678], [2.637087, 5.725486, 0.032368], [1.197731, 1.508039, 2.030601], [9.645141, 1.513269, 2.023486], [9.671181, 4.324999, 2.079083], [4.026699, 4.314105, 2.040032], [6.87327, 1.549627, 2.067454], [2.550307, 2.90076, 3.989216], [2.58114, 5.700174, 3.936479], [5.388861, 2.922, 4.093782], [8.231831, 0.110707, 3.995806], [8.22365, 2.969375, 4.239828], [3.323473, 6.48176, 14.284811], [8.341403, -0.941356, 14.2114], [7.723304, 3.086068, 14.213823], [9.985427, 1.413581, 14.507076], [3.818827, 2.477009, 14.264048], [8.108943, 1.074511, 12.325456], [1.855168, 2.230702, 12.284316], [9.797352, 3.329808, 12.351501], [3.537302, 4.461076, 12.322569], [5.798386, 2.74941, 12.259229], [10.075231, 1.372491, 10.30815], [3.838233, 2.482154, 10.279892], [3.340113, 6.411105, 10.288736], [8.350413, -0.927337, 10.283801], [7.829272, 3.058422, 10.365593], [3.620333, 4.447567, 8.210876], [8.633189, -2.942067, 8.3065], [8.123994, 1.057449, 8.313594], [1.862396, 2.253911, 8.26393], [9.854815, 3.289663, 8.301255], [8.337879, -1.031935, 6.361521], [7.87845, 3.042538, 6.758004], [9.883371, 1.462969, 6.117026], [3.829048, 2.489594, 6.306038], [3.479304, 6.412419, 6.285317], [2.721599, 0.067462, 16.70697], [8.304045, 5.700931, 16.643192], [5.4686, 0.03855, 16.693906], [5.560619, 2.893222, 16.400772], [5.474743, 5.775315, 16.617172], [4.092898, 1.515678, 18.602409], [6.907714, -1.353338, 18.570102], [4.051707, 7.150797, 18.595597], [6.871654, 4.316005, 18.580929], [4.069712, -1.352176, 18.660916], [5.474954, 2.920372, 0.029268], [5.441235, 5.721871, 0.024812], [2.636534, 0.10138, 0.008248], [8.291197, 5.711763, 0.028535], [5.484535, 0.082827, 0.025394], [6.846992, 4.318497, 2.090203], [4.025532, -1.342866, 1.949648], [4.056652, 1.519785, 1.991948], [6.884556, -1.33869, 2.034032], [4.010273, 7.168153, 2.020401], [8.248554, 5.803675, 3.946638], [5.427466, 0.093688, 3.913661], [-0.135555, 0.06066, 4.1751], [5.393347, 5.802156, 4.016371], [2.685064, 0.087464, 3.893485], [6.137795, 0.82752, 14.286338], [5.508576, 4.711767, 14.217674], [2.086927, 0.261275, 14.19251], [4.340753, -1.412005, 14.502607], [9.47113, 5.30167, 14.27305], [5.28362, 6.733172, 12.291945], [7.499253, 5.073744, 12.3261], [4.139843, 0.503448, 12.311992], [6.360357, -1.183786, 12.323742], [0.166441, -0.074333, 12.230924], [4.438317, -1.438699, 10.285455], [9.490307, 5.293513, 10.309173], [6.146721, 0.780001, 10.297616], [5.559024, 4.727423, 10.298757], [2.175257, 0.237024, 10.263182], [6.378201, -1.193534, 8.19368], [5.873002, 2.749216, 8.340018], [5.365472, 6.689216, 8.250959], [7.578733, 5.032007, 8.322337], [4.211192, 0.535582, 8.224662], [5.819993, 4.577406, 6.295084], [2.128203, 0.254206, 6.411702], [4.413222, -1.343492, 6.110436], [9.42831, 5.07638, 6.241399], [6.354416, 1.041298, 6.179013]]}}, {"cell": "Σ5(100) twist boundary with one Ru", "site": "in place of one Al, 0.1 Å from site 3, with like sites only 2.79 Å apart, 12 neighbours at 2.65–2.86 Å and the next at 4.03", "energy_from_the_grain_eV": -0.208, "k_mesh": [6, 6, 3], "energy_eV": -59388.43803980961, "stress_GPa": [[0.354, -0.0275, 0.0335], [-0.0275, 0.4059, -0.0107], [0.0335, -0.0107, 0.5209]], "total_site_moment_bohr_magnetons": 0.0, "start_made_by": "relaxation in the learned potential PET-OMat", "start_angstrom": {"symbols": ["Al", "Al", "Al", "Al", "Al", "Al", "Al", "Al", "Al", "Al", "Al", "Al", "Al", "Al", "Al", "Al", "Al", "Al", "Al", "Al", "Al", "Al", "Al", "Al", "Al", "Al", "Al", "Al", "Al", "Al", "Al", "Al", "Al", "Al", "Al", "Al", "Al", "Al", "Al", "Al", "Al", "Al", "Ru", "Al", "Al", "Al", "Al", "Al", "Al", "Al", "Al", "Al", "Al", "Al", "Al", "Al", "Al", "Al", "Al", "Al", "Al", "Al", "Al", "Al", "Al", "Al", "Al", "Al", "Al", "Al", "Al", "Al", "Al", "Al", "Al", "Al", "Al", "Al", "Al", "Al", "Al", "Al", "Al", "Al", "Al", "Al", "Al", "Al", "Al", "Al", "Al", "Al", "Al", "Al", "Al", "Al", "Al", "Al", "Al", "Al"], "cell": [[8.470856, -2.823619, 0.0], [2.823619, 8.470856, 0.0], [0.0, 0.0, 20.58118]], "positions": [[8.525347, 2.835477, 16.658693], [2.791405, 2.841497, 16.664422], [2.841457, 5.620887, 16.65358], [8.477735, -2.813026, 16.348506], [8.486716, 0.056993, 16.664289], [9.923105, 4.258935, 18.579205], [4.263622, 4.224911, 18.581477], [7.061741, 1.449758, 18.581526], [1.403388, 1.409666, 18.580177], [9.900905, 1.42668, 18.667354], [8.487228, -2.811246, 0.026582], [8.472235, 0.012847, 0.024451], [8.489867, 2.853736, 0.027706], [2.84056, 2.814975, 0.028695], [2.862208, 5.660494, 0.027037], [1.414159, 1.408827, 2.052786], [9.899972, 1.424844, 1.97219], [9.921638, 4.258892, 2.05232], [4.272303, 4.220891, 2.041373], [7.072458, 1.448081, 2.058628], [2.808366, 2.833843, 3.975284], [2.840852, 5.599011, 3.955757], [5.670208, 2.82521, 4.280156], [8.506465, 0.041174, 3.957172], [8.52872, 2.843306, 3.985415], [3.110593, 6.55357, 14.208006], [8.163878, -0.868368, 14.228095], [7.571816, 3.166547, 14.230558], [9.881657, 1.435276, 14.524317], [3.695737, 2.537782, 14.218408], [7.919211, 1.162836, 12.344113], [1.661942, 2.313397, 12.288657], [9.577366, 3.375589, 12.289914], [3.366858, 4.51573, 12.298046], [5.658591, 2.828646, 12.202458], [9.834984, 1.424575, 10.279439], [3.651522, 2.54441, 10.257831], [3.091249, 6.476929, 10.287606], [8.170751, -0.777549, 10.245307], [7.636491, 3.096025, 10.248333], [3.410457, 4.529843, 8.295888], [8.459877, -2.837624, 8.367593], [7.863609, 1.157867, 8.262322], [1.598781, 2.384885, 8.261974], [9.573135, 3.281909, 8.26963], [8.123781, -0.814737, 6.402167], [7.587174, 3.103865, 6.425659], [9.806523, 1.419515, 6.141413], [3.69319, 2.542458, 6.416072], [3.103827, 6.516097, 6.384243], [2.880098, 0.014252, 16.656308], [8.441265, 5.660233, 16.663778], [5.663295, -0.032399, 16.662387], [5.645575, 2.834032, 16.351059], [5.665919, 5.700848, 16.664342], [4.275529, 1.43847, 18.578453], [7.088024, -1.424677, 18.581164], [4.239528, 7.095479, 18.57831], [7.050516, 4.233731, 18.581997], [4.252805, -1.396039, 18.665094], [5.665669, 2.833116, 0.029141], [5.650062, 5.66218, 0.024942], [2.844785, 0.032708, 0.022987], [8.487199, 5.640209, 0.025268], [5.686927, 0.012954, 0.027547], [7.060226, 4.232364, 2.055416], [4.257221, -1.392514, 1.968802], [4.287342, 1.43267, 2.066076], [7.091982, -1.420025, 2.053216], [4.243242, 7.097276, 2.048651], [8.446473, 5.680275, 3.964301], [5.689057, -0.018338, 4.000087], [-0.003249, -0.018385, 4.256088], [5.668455, 5.698345, 3.9544], [2.885472, 0.00824, 3.983193], [5.932468, 0.894312, 14.224211], [5.322295, 4.78517, 14.221739], [1.943351, 0.327704, 14.217592], [4.235453, -1.409257, 14.522888], [9.348053, 5.369288, 14.215098], [5.094048, 6.812687, 12.302372], [7.330383, 5.14926, 12.308142], [3.951533, 0.566156, 12.298417], [6.210516, -1.096511, 12.271214], [-0.019567, 0.011429, 12.208069], [4.240811, -1.369184, 10.292295], [9.291162, 5.356043, 10.255756], [5.978874, 0.865836, 10.254811], [5.371862, 4.817646, 10.292676], [1.954475, 0.344015, 10.281793], [6.207032, -1.080236, 8.297865], [5.686737, 2.813417, 8.366374], [5.083487, 6.808271, 8.283362], [7.313652, 5.161849, 8.281949], [3.904571, 0.548164, 8.286537], [5.367012, 4.766849, 6.378511], [1.88265, 0.359725, 6.38555], [4.261578, -1.367035, 6.102953], [9.345633, 5.35637, 6.406811], [5.953086, 0.907428, 6.442039]]}, "relaxed_by_dft_angstrom": {"symbols": ["Al", "Al", "Al", "Al", "Al", "Al", "Al", "Al", "Al", "Al", "Al", "Al", "Al", "Al", "Al", "Al", "Al", "Al", "Al", "Al", "Al", "Al", "Al", "Al", "Al", "Al", "Al", "Al", "Al", "Al", "Al", "Al", "Al", "Al", "Al", "Al", "Al", "Al", "Al", "Al", "Al", "Al", "Ru", "Al", "Al", "Al", "Al", "Al", "Al", "Al", "Al", "Al", "Al", "Al", "Al", "Al", "Al", "Al", "Al", "Al", "Al", "Al", "Al", "Al", "Al", "Al", "Al", "Al", "Al", "Al", "Al", "Al", "Al", "Al", "Al", "Al", "Al", "Al", "Al", "Al", "Al", "Al", "Al", "Al", "Al", "Al", "Al", "Al", "Al", "Al", "Al", "Al", "Al", "Al", "Al", "Al", "Al", "Al", "Al", "Al"], "cell": [[8.470856, -2.823619, 0.0], [2.823619, 8.470856, 0.0], [0.0, 0.0, 20.58118]], "positions": [[8.530844, 2.837987, 16.653836], [2.789923, 2.833187, 16.660379], [2.842594, 5.616175, 16.65022], [8.471098, -2.815177, 16.361606], [8.486131, 0.059064, 16.667919], [9.927996, 4.260474, 18.578981], [4.266265, 4.219191, 18.575613], [7.065956, 1.453942, 18.579327], [1.403872, 1.405999, 18.576581], [9.902121, 1.426773, 18.660484], [8.486567, -2.814511, 0.022711], [8.471454, 0.011862, 0.014722], [8.490952, 2.853491, 0.02638], [2.841108, 2.816041, 0.019362], [2.862139, 5.656956, 0.025038], [1.413062, 1.411284, 2.045797], [9.899713, 1.421956, 1.959593], [9.92429, 4.258079, 2.048323], [4.276158, 4.219754, 2.03194], [7.068446, 1.443647, 2.040154], [2.815978, 2.831664, 3.959184], [2.843601, 5.60006, 3.937508], [5.677131, 2.829989, 4.273664], [8.503675, 0.046097, 3.9515], [8.530332, 2.830701, 3.972591], [3.106567, 6.561355, 14.209376], [8.163193, -0.873922, 14.237066], [7.562362, 3.15748, 14.234501], [9.873928, 1.436412, 14.52358], [3.694281, 2.541135, 14.217223], [7.918609, 1.156379, 12.352425], [1.656492, 2.315355, 12.295854], [9.584578, 3.361894, 12.296811], [3.359946, 4.517244, 12.300435], [5.658645, 2.827494, 12.213103], [9.821056, 1.412957, 10.258653], [3.649974, 2.545271, 10.277863], [3.097372, 6.474803, 10.302041], [8.147584, -0.777797, 10.252373], [7.643703, 3.095396, 10.25846], [3.405441, 4.524478, 8.298539], [8.44972, -2.845883, 8.370354], [7.882943, 1.169455, 8.23091], [1.599594, 2.356032, 8.275189], [9.576396, 3.301399, 8.278894], [8.12206, -0.814309, 6.407649], [7.599605, 3.115113, 6.42008], [9.811308, 1.415331, 6.129811], [3.693142, 2.551025, 6.409572], [3.100098, 6.500092, 6.376736], [2.878231, 0.009392, 16.666655], [8.442278, 5.663743, 16.666981], [5.665335, -0.029319, 16.671102], [5.650433, 2.830001, 16.358123], [5.67044, 5.695869, 16.665224], [4.2745, 1.437532, 18.580214], [7.092464, -1.421191, 18.583165], [4.241898, 7.089437, 18.578791], [7.056248, 4.233491, 18.581353], [4.259889, -1.398598, 18.667057], [5.665468, 2.835331, 0.020189], [5.650767, 5.660944, 0.021277], [2.844116, 0.035057, 0.021041], [8.488673, 5.641612, 0.028041], [5.688367, 0.015708, 0.023077], [7.059537, 4.226406, 2.048098], [4.25754, -1.398317, 1.963582], [4.289176, 1.434534, 2.057716], [7.096339, -1.42561, 2.047294], [4.23839, 7.099113, 2.041668], [8.441511, 5.671575, 3.954784], [5.684143, -0.024722, 3.985694], [-0.003091, -0.006902, 4.257768], [5.663593, 5.696074, 3.94753], [2.878727, 0.009411, 3.966521], [5.9364, 0.884584, 14.231267], [5.315046, 4.780519, 14.225545], [1.949826, 0.337391, 14.229064], [4.239088, -1.409335, 14.52644], [9.340774, 5.353019, 14.221887], [5.102553, 6.812566, 12.328152], [7.329363, 5.131834, 12.313893], [3.948669, 0.567535, 12.310099], [6.193436, -1.103264, 12.293757], [-0.019949, 0.014524, 12.222243], [4.239911, -1.356857, 10.3026], [9.291932, 5.361747, 10.28329], [5.981694, 0.873461, 10.25931], [5.372455, 4.825808, 10.306539], [1.947312, 0.337788, 10.298902], [6.196003, -1.061461, 8.297737], [5.694321, 2.826525, 8.374402], [5.093497, 6.815791, 8.27981], [7.328994, 5.175232, 8.292259], [3.900771, 0.570154, 8.285904], [5.38167, 4.770111, 6.382781], [1.873056, 0.359951, 6.37466], [4.245738, -1.353515, 6.089468], [9.343685, 5.365811, 6.4023], [5.959013, 0.921175, 6.428698]]}}, {"cell": "Σ5(100) twist boundary with one Ru", "site": "interstitial, with like sites only 2.71 Å apart, 10 neighbours at 2.42–2.97 Å and the next at 4.14", "energy_from_the_grain_eV": 0.161, "k_mesh": [6, 6, 3], "energy_eV": -59928.465170178264, "stress_GPa": [[-0.6959, -0.0202, 0.6754], [-0.0202, -0.7499, -0.2251], [0.6754, -0.2251, -0.6514]], "total_site_moment_bohr_magnetons": 0.0, "start_made_by": "relaxation in the learned potential PET-OMat", "start_angstrom": {"symbols": ["Al", "Al", "Al", "Al", "Al", "Al", "Al", "Al", "Al", "Al", "Al", "Al", "Al", "Al", "Al", "Al", "Al", "Al", "Al", "Al", "Al", "Al", "Al", "Al", "Al", "Al", "Al", "Al", "Al", "Al", "Al", "Al", "Al", "Al", "Al", "Al", "Al", "Al", "Al", "Al", "Al", "Al", "Al", "Al", "Al", "Al", "Al", "Al", "Al", "Al", "Al", "Al", "Al", "Al", "Al", "Al", "Al", "Al", "Al", "Al", "Al", "Al", "Al", "Al", "Al", "Al", "Al", "Al", "Al", "Al", "Al", "Al", "Al", "Al", "Al", "Al", "Al", "Al", "Al", "Al", "Al", "Al", "Al", "Al", "Al", "Al", "Al", "Al", "Al", "Al", "Al", "Al", "Al", "Al", "Al", "Al", "Al", "Al", "Al", "Al", "Ru"], "cell": [[8.470856, -2.823619, 0.0], [2.823619, 8.470856, 0.0], [0.0, 0.0, 20.58118]], "positions": [[8.375558, 2.855593, 16.695978], [2.641951, 2.885872, 16.616607], [2.622098, 5.692571, 16.686396], [8.474143, -2.82413, 16.351744], [8.350518, 0.194881, 16.584124], [9.73168, 4.322342, 18.614134], [4.07114, 4.293458, 18.574427], [6.890396, 1.511344, 18.641793], [1.191286, 1.505223, 18.582255], [9.724734, 1.475253, 18.673256], [8.317737, -2.731033, 0.004181], [8.27718, 0.058808, 0.007339], [8.319668, 2.914241, 0.033206], [2.643055, 2.88973, 0.05499], [2.685211, 5.71384, 0.023708], [1.249463, 1.466094, 2.052215], [9.729796, 1.453782, 1.958482], [9.775681, 4.319905, 2.017125], [4.116601, 4.26978, 2.052192], [6.910845, 1.49451, 2.029277], [2.677224, 2.862859, 3.965622], [2.680271, 5.662408, 3.911117], [5.605147, 2.874533, 4.217001], [8.323203, 0.101281, 3.982954], [8.412124, 2.869923, 3.913048], [3.381074, 6.458523, 14.279582], [8.620682, -0.81652, 14.100848], [7.708006, 3.078109, 14.183296], [10.027506, 1.497699, 14.468893], [3.842204, 2.485788, 14.262666], [8.089587, 1.111614, 12.237482], [1.942988, 2.235798, 12.195582], [9.793059, 3.29654, 12.259162], [3.543403, 4.469369, 12.304847], [5.800461, 2.783344, 12.206019], [10.037781, 1.371708, 10.250551], [3.843635, 2.489538, 10.243104], [3.268799, 6.433817, 10.276432], [8.315572, -0.897207, 10.300565], [7.787907, 3.091494, 10.264888], [3.492828, 4.477704, 8.245902], [8.594588, -2.876772, 8.346374], [8.063128, 1.110416, 8.268817], [1.813697, 2.253664, 8.276307], [9.749199, 3.351223, 8.258281], [8.298133, -0.91909, 6.388412], [7.687351, 3.111513, 6.385046], [9.935699, 1.431016, 6.081093], [3.800177, 2.488542, 6.332472], [3.271269, 6.494287, 6.317028], [2.668932, 0.080832, 16.713365], [8.106496, 5.534409, 16.638984], [5.308639, 0.287495, 16.778426], [5.571711, 2.982964, 16.410381], [5.394496, 5.787382, 16.599691], [4.011328, 1.546351, 18.683692], [6.874913, -1.37934, 18.330795], [4.048294, 7.15654, 18.606688], [6.838573, 4.281368, 18.620112], [4.039428, -1.364562, 18.666452], [5.487897, 2.888336, 0.047543], [5.469491, 5.700254, 0.021662], [2.658591, 0.080813, 0.033704], [8.328574, 5.706879, -0.001485], [5.504316, 0.039878, -0.00247], [6.906471, 4.298799, 2.039813], [4.093363, -1.376364, 1.951721], [4.12548, 1.483069, 2.021787], [6.938491, -1.372052, 2.02805], [4.084311, 7.14129, 2.019446], [8.330339, 5.691238, 3.96143], [5.505137, 0.011909, 3.909681], [-0.046418, 0.051189, 4.216485], [5.503798, 5.75011, 3.981065], [2.763457, 0.038627, 3.912943], [6.131611, 0.934517, 14.295149], [5.542106, 4.719235, 14.192877], [2.137594, 0.257945, 14.165908], [4.221304, -1.406517, 14.52753], [9.530545, 5.059725, 14.240289], [5.279529, 6.746129, 12.272587], [7.503159, 5.065183, 12.26514], [4.174346, 0.510871, 12.297019], [6.367562, -1.210224, 12.548479], [0.173961, -0.076073, 12.212822], [4.402288, -1.425883, 10.293913], [9.456364, 5.330948, 10.299579], [6.108638, 0.781655, 10.290755], [5.504376, 4.774118, 10.274386], [2.145856, 0.251725, 10.26439], [6.321072, -1.166247, 8.270044], [5.783529, 2.769204, 8.339612], [5.241566, 6.755539, 8.278648], [7.466495, 5.089635, 8.280969], [4.104326, 0.514473, 8.24588], [5.477469, 4.730009, 6.386976], [2.03665, 0.280896, 6.385151], [4.292088, -1.39498, 6.08161], [9.445567, 5.319494, 6.336664], [6.097304, 0.843248, 6.31514], [6.629372, -1.27038, 15.439637]]}, "relaxed_by_dft_angstrom": {"symbols": ["Al", "Al", "Al", "Al", "Al", "Al", "Al", "Al", "Al", "Al", "Al", "Al", "Al", "Al", "Al", "Al", "Al", "Al", "Al", "Al", "Al", "Al", "Al", "Al", "Al", "Al", "Al", "Al", "Al", "Al", "Al", "Al", "Al", "Al", "Al", "Al", "Al", "Al", "Al", "Al", "Al", "Al", "Al", "Al", "Al", "Al", "Al", "Al", "Al", "Al", "Al", "Al", "Al", "Al", "Al", "Al", "Al", "Al", "Al", "Al", "Al", "Al", "Al", "Al", "Al", "Al", "Al", "Al", "Al", "Al", "Al", "Al", "Al", "Al", "Al", "Al", "Al", "Al", "Al", "Al", "Al", "Al", "Al", "Al", "Al", "Al", "Al", "Al", "Al", "Al", "Al", "Al", "Al", "Al", "Al", "Al", "Al", "Al", "Al", "Al", "Ru"], "cell": [[8.470856, -2.823619, 0.0], [2.823619, 8.470856, 0.0], [0.0, 0.0, 20.58118]], "positions": [[8.348326, 2.870964, 16.706732], [2.637449, 2.88083, 16.623898], [2.616418, 5.689971, 16.67584], [8.429675, -2.82708, 16.37904], [8.339406, 0.183711, 16.607976], [9.735868, 4.316577, 18.605671], [4.075308, 4.294299, 18.580455], [6.88451, 1.513724, 18.63657], [1.20191, 1.494622, 18.595824], [9.725493, 1.477538, 18.667607], [8.303313, -2.737466, 0.006141], [8.279177, 0.057731, 0.010749], [8.321945, 2.913323, 0.027015], [2.649769, 2.8871, 0.039892], [2.690235, 5.718045, 0.022947], [1.242125, 1.463253, 2.045103], [9.739432, 1.45969, 1.955849], [9.772906, 4.32248, 2.026414], [4.113417, 4.275454, 2.047566], [6.911607, 1.488253, 2.031888], [2.679914, 2.862409, 3.957471], [2.690434, 5.66666, 3.918721], [5.581741, 2.863796, 4.224949], [8.336011, 0.108226, 3.972094], [8.406896, 2.875329, 3.912462], [3.399628, 6.462257, 14.276356], [8.600074, -0.832465, 14.10359], [7.739014, 3.074068, 14.172542], [10.049965, 1.474837, 14.468641], [3.84278, 2.479053, 14.255376], [8.095723, 1.109986, 12.242704], [1.919849, 2.249319, 12.216493], [9.794562, 3.302242, 12.253888], [3.540574, 4.472544, 12.298819], [5.801225, 2.785627, 12.211666], [10.038217, 1.369295, 10.25657], [3.836686, 2.491462, 10.258202], [3.268522, 6.442438, 10.270164], [8.318108, -0.886433, 10.291162], [7.785534, 3.092127, 10.271079], [3.49878, 4.480334, 8.250528], [8.594865, -2.861069, 8.343604], [8.058763, 1.105867, 8.266206], [1.811803, 2.261122, 8.264946], [9.749663, 3.344373, 8.254708], [8.28663, -0.915031, 6.374231], [7.694778, 3.112701, 6.385632], [9.947982, 1.408382, 6.073145], [3.797754, 2.489795, 6.340623], [3.263683, 6.508479, 6.329026], [2.652119, 0.08852, 16.721305], [8.105211, 5.547174, 16.652341], [5.315559, 0.262373, 16.775684], [5.540027, 2.978149, 16.410633], [5.381892, 5.801502, 16.602918], [4.037953, 1.543285, 18.662781], [6.873634, -1.373394, 18.402328], [4.045027, 7.149368, 18.621206], [6.840793, 4.286832, 18.625386], [4.038597, -1.359624, 18.672115], [5.486101, 2.886668, 0.041524], [5.474886, 5.706983, 0.02793], [2.663263, 0.089014, 0.028972], [8.323802, 5.701717, 0.008035], [5.508751, 0.05002, 0.006932], [6.90199, 4.293598, 2.043386], [4.102563, -1.363635, 1.95449], [4.131471, 1.487899, 2.033148], [6.933107, -1.376043, 2.0381], [4.081263, 7.148217, 2.025732], [8.325987, 5.688304, 3.963817], [5.516774, 0.008255, 3.923863], [-0.070532, 0.048078, 4.224135], [5.518382, 5.756913, 3.969068], [2.76035, 0.046954, 3.912726], [6.133798, 0.918914, 14.271298], [5.545089, 4.713747, 14.203434], [2.155658, 0.254007, 14.157969], [4.255108, -1.435557, 14.500234], [9.539232, 5.069167, 14.226933], [5.27784, 6.73843, 12.258068], [7.496349, 5.063083, 12.273603], [4.159486, 0.508763, 12.28345], [6.372153, -1.206233, 12.476946], [0.177588, -0.072621, 12.207159], [4.409966, -1.439684, 10.291953], [9.457085, 5.323956, 10.290059], [6.106394, 0.781993, 10.287345], [5.50288, 4.780496, 10.275147], [2.147038, 0.261089, 10.269122], [6.322985, -1.172669, 8.259994], [5.779365, 2.779712, 8.342245], [5.248161, 6.759251, 8.272362], [7.47026, 5.090029, 8.27168], [4.108492, 0.507797, 8.252991], [5.47189, 4.739508, 6.379373], [2.044133, 0.285693, 6.385368], [4.309513, -1.411937, 6.073959], [9.447289, 5.314536, 6.334277], [6.091224, 0.856488, 6.326], [6.629835, -1.268989, 15.439637]]}}], "run_times": ["r²SCAN equation of state in the DFT code (1 atoms): 5 s on 16 vCPUs (AMD EPYC).", "vibrations with the learned potential PET-OMat (108 atoms): 67 s on 16 vCPUs (Intel Xeon).", "search for sites, and vibrations, with the learned potential PET-OMat, 4 runs (88 to 108 atoms): 110 to 217 s each on 16 vCPUs (AMD EPYC, Intel Xeon).", "r²SCAN relaxation, 14 runs (88 to 108 atoms): 35 to 1,055 s each on 16 vCPUs (AMD EPYC, Intel Xeon).", "search for the boundary's structure with the learned potential PET-OMat, 3 runs (88 to 100 atoms): 37 to 52 s each on 16 vCPUs (Intel Xeon)."]}